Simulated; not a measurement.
{"material": "Se in Ru at 550 K", "family": "solutes at the grain boundaries of liners, plugs and other chip metals", "design": {"metal": "Ru", "solute": "Se", "kelvin": 550}, "subject": "A solute's segregation to high-angle grain boundaries of a metal", "method": "The DFT code: r²SCAN with PAW at 420 eV and Gaussian smearing of 0.2 eV, extrapolated to none, with spin where the host is Co, and a starting spin on solutes that may keep one. One solute lies in a crystal of 96 to 128 atoms, or at one of three high-angle boundaries in a periodic bicrystal of 80 to 112. The learned potential PET-OMat (or PET-MAD, for Ti, and for O and F in Co, Mo and W) picks up to four sites at each, and DFT relaxes them. The boundaries' widths, the harmonic vibrations and the thermal expansion come from such a potential. White and Coghlan's isotherm combines the sites. Each energy is corrected, from DFT's stress, for the strain that the cell would release if the grain could swell or the boundary widen. The boundary's stiffness is the potential's.", "check_against_measurements": {"summary": "No usable free energy of one solute was found measured in any of these metals, so the checks are on others. On fourteen pairs in Cu, Ni, Al, Pt and Nb, the change between two solutes was 0.28 eV off, against 0.46 for predicting no change, and on ten in Fe it was 0.55 against 0.35, mostly since P and S were 1.1 and 0.7 eV too strong, with nearly every large change in the right direction. The measured values were about 0.6 of ours, so the error grows with the strength. Four pairs in hcp metals were checked, which is too few for a verdict. Ca and Y in Mg (−0.37 and −0.25 eV) were near the −0.32 and −0.27 that we derived from single boundaries' profiles (Mouhib 2024, whose own value from the peak is about −0.16, and Robson 2016). Co and Cr in Zr were too strong by 1.2 and 0.5 eV, against tracer diffusion's −0.07 and 0 (Corvalán Moya 2007), and the cause is unchecked. In an as-grown Ru film, which needn't be at equilibrium, one impurity that segregates in our calculation wasn't enriched at the boundaries (Wang and co-workers). Nothing checks the deepest site or the added volume, and the clean boundaries' energies, which the reports print, failed a check against hot metals, by threefold in W and Mo.", "properties": {"free energy of segregation to the boundaries": {"bar": "unchecked", "least_change_taken_as_resolved": "0.7 eV"}}, "failed": {"a clean boundary's energy": "an error in a change of 0.60 in the logarithm, against a bar of 0.30 and 0.50 for predicting no change"}}, "limits": "Three ordered boundaries stand for a polycrystal's. The sites fill independently, so solutes neither attract nor repel one another, beyond their own images 5 to 10 Å away. Whether the solute would dissolve or precipitate isn't tested. A site is set aside if the boundary rebuilds around it and stays so without the solute. In the small cell one grain can slide about 1 Å towards a solute. Such sites are kept, and their number is rough. A solute with no preference comes out near −0.05 eV, since the sites that are counted can make several monolayers. The boundaries in Ti, hcp Co and Au include twins or other boundaries of low energy, since some that are more general rebuild in the potential. r²SCAN in the DFT code gives hcp Co a fault of −75 mJ/m², against a measured 27 (Korner 1983), and magnetises Pd, which is held nonmagnetic here. The causes are unchecked. A solute with spin starts from one state in each cell, and no lower one is sought. In test cells of non-magnetic metals, of which only Cu's had a grain boundary, other starts lowered none by more than 0.13 eV, except Co in Au (0.7 eV). At the twist boundaries of Ti and hcp Co, the k-mesh lacks some of the cell's symmetry along its long axis, which the DFT code may warn of. The effect wasn't measured.", "values": [{"property": "volume that one dissolved atom adds", "value": 2.529, "unit": "Å³"}, {"property": "free energy of segregation to the boundaries", "value": -1.367, "unit": "eV"}, {"property": "segregation energy at the deepest site that was calculated", "value": -1.563, "unit": "eV"}], "free_energy_of_segregation_eV_by_kelvin": {"400": -1.4, "500": -1.378, "600": -1.356, "700": -1.333, "800": -1.311, "900": -1.289}, "report": "Ru is hcp here, with a = 2.704 Å, c = 4.262 Å and a bulk modulus of 339 GPa.\nIn the grain, Se (in place of one Ru, 12 neighbours at 2.68–2.75 Å and the next at 3.78) changes the volume by +2.53 Å³, or +19% of one Ru atom's. The learned potential PET-OMat relaxed that cell, and r²SCAN relaxed it further.\nThe energy to move one Se from the grain to each site, without vibrations, so that a negative one attracts it. The learned potential PET-OMat picked and first relaxed these sites, and r²SCAN in the DFT code relaxed them further wherever its forces asked for that. A site's number names a place in that clean boundary, and is the same for every solute in this metal. Its count can take in other sites that are nearly alike.\n  Σ7(21-30) tilt, clean 1.90 J/m² at 0 K:\n    -1.56 eV, counted as 6.6 sites/nm² (in place of one Ru, 0.1 Å from site 2, 10 neighbours at 2.52–2.88 Å and the next at 3.65)\n    -1.51 eV, counted as 6.6 sites/nm² (in place of one Ru, 0.2 Å from site 1, 10 neighbours at 2.45–2.75 Å and the next at 3.48)\n    -1.46 eV, counted as 6.6 sites/nm² (in place of one Ru, 0.2 Å from site 3, 9 neighbours at 2.43–2.87 Å and the next at 3.33)\n  (11-22) twin, clean 0.77 J/m² at 0 K:\n    -0.73 eV, counted as 16.9 sites/nm² (in place of one Ru, 0.1 Å from site 1, with like sites only 2.50 Å apart, 11 neighbours at 2.50–2.89 Å and the next at 3.58)\n    -0.53 eV, counted as 8.5 sites/nm² (in place of one Ru, 0.2 Å from site 3, with like sites only 2.65 Å apart, 12 neighbours at 2.56–2.94 Å and the next at 3.62)\n  Σ7(0001) twist, clean 1.19 J/m² at 0 K:\n    -1.39 eV, counted as 4.5 sites/nm² (in place of one Ru, with the grains slid, 10 neighbours at 2.52–2.83 Å and the next at 3.61)\nTo the three boundaries together, at 550 K and a quarter of a monolayer, the free energy of segregation is -1.37 eV. It would be -1.44 without the vibrations and thermal expansion, which are the learned potential's, on the structures that it relaxed.", "cells": [{"cell": "clean grain", "k_mesh": [5, 5, 5], "energy_eV": -565507.420461315, "stress_GPa": [[-0.1759, 0.0, -0.0], [0.0, -0.1759, -0.0], [-0.0, -0.0, -0.1115]], "total_site_moment_bohr_magnetons": 0.0, "start_made_by": "the ideal lattice", "start_angstrom": {"symbols": ["Ru", "Ru", "Ru", "Ru", "Ru", "Ru", "Ru", "Ru", "Ru", "Ru", "Ru", "Ru", "Ru", "Ru", "Ru", "Ru", "Ru", "Ru", "Ru", "Ru", "Ru", "Ru", "Ru", "Ru", "Ru", "Ru", "Ru", "Ru", "Ru", "Ru", "Ru", "Ru", "Ru", "Ru", "Ru", "Ru", "Ru", "Ru", "Ru", "Ru", "Ru", "Ru", "Ru", "Ru", "Ru", "Ru", "Ru", "Ru", "Ru", "Ru", "Ru", "Ru", "Ru", "Ru", "Ru", "Ru", "Ru", "Ru", "Ru", "Ru", "Ru", "Ru", "Ru", "Ru", "Ru", "Ru", "Ru", "Ru", "Ru", "Ru", "Ru", "Ru", "Ru", "Ru", "Ru", "Ru", "Ru", "Ru", "Ru", "Ru", "Ru", "Ru", "Ru", "Ru", "Ru", "Ru", "Ru", "Ru", "Ru", "Ru", "Ru", "Ru", "Ru", "Ru", "Ru", "Ru"], "cell": [[10.8148, 0.0, 0.0], [-5.4074, 9.365892, 0.0], [0.0, 0.0, 12.7848]], "positions": [[0.0, 0.0, 0.0], [0.0, 1.560982, 2.1308], [0.0, 0.0, 4.2616], [0.0, 1.560982, 6.3924], [0.0, 0.0, 8.5232], [0.0, 1.560982, 10.654], [-1.35185, 2.341473, 0.0], [-1.35185, 3.902455, 2.1308], [-1.35185, 2.341473, 4.2616], [-1.35185, 3.902455, 6.3924], [-1.35185, 2.341473, 8.5232], [-1.35185, 3.902455, 10.654], [-2.7037, 4.682946, 0.0], [-2.7037, 6.243928, 2.1308], [-2.7037, 4.682946, 4.2616], [-2.7037, 6.243928, 6.3924], [-2.7037, 4.682946, 8.5232], [-2.7037, 6.243928, 10.654], [-4.05555, 7.024419, 0.0], [-4.05555, 8.585401, 2.1308], [-4.05555, 7.024419, 4.2616], [-4.05555, 8.585401, 6.3924], [-4.05555, 7.024419, 8.5232], [-4.05555, 8.585401, 10.654], [2.7037, 0.0, 0.0], [2.7037, 1.560982, 2.1308], [2.7037, 0.0, 4.2616], [2.7037, 1.560982, 6.3924], [2.7037, 0.0, 8.5232], [2.7037, 1.560982, 10.654], [1.35185, 2.341473, 0.0], [1.35185, 3.902455, 2.1308], [1.35185, 2.341473, 4.2616], [1.35185, 3.902455, 6.3924], [1.35185, 2.341473, 8.5232], [1.35185, 3.902455, 10.654], [0.0, 4.682946, 0.0], [0.0, 6.243928, 2.1308], [0.0, 4.682946, 4.2616], [0.0, 6.243928, 6.3924], [0.0, 4.682946, 8.5232], [0.0, 6.243928, 10.654], [-1.35185, 7.024419, 0.0], [-1.35185, 8.585401, 2.1308], [-1.35185, 7.024419, 4.2616], [-1.35185, 8.585401, 6.3924], [-1.35185, 7.024419, 8.5232], [-1.35185, 8.585401, 10.654], [5.4074, 0.0, 0.0], [5.4074, 1.560982, 2.1308], [5.4074, 0.0, 4.2616], [5.4074, 1.560982, 6.3924], [5.4074, 0.0, 8.5232], [5.4074, 1.560982, 10.654], [4.05555, 2.341473, 0.0], [4.05555, 3.902455, 2.1308], [4.05555, 2.341473, 4.2616], [4.05555, 3.902455, 6.3924], [4.05555, 2.341473, 8.5232], [4.05555, 3.902455, 10.654], [2.7037, 4.682946, 0.0], [2.7037, 6.243928, 2.1308], [2.7037, 4.682946, 4.2616], [2.7037, 6.243928, 6.3924], [2.7037, 4.682946, 8.5232], [2.7037, 6.243928, 10.654], [1.35185, 7.024419, 0.0], [1.35185, 8.585401, 2.1308], [1.35185, 7.024419, 4.2616], [1.35185, 8.585401, 6.3924], [1.35185, 7.024419, 8.5232], [1.35185, 8.585401, 10.654], [8.1111, 0.0, 0.0], [8.1111, 1.560982, 2.1308], [8.1111, 0.0, 4.2616], [8.1111, 1.560982, 6.3924], [8.1111, 0.0, 8.5232], [8.1111, 1.560982, 10.654], [6.75925, 2.341473, 0.0], [6.75925, 3.902455, 2.1308], [6.75925, 2.341473, 4.2616], [6.75925, 3.902455, 6.3924], [6.75925, 2.341473, 8.5232], [6.75925, 3.902455, 10.654], [5.4074, 4.682946, 0.0], [5.4074, 6.243928, 2.1308], [5.4074, 4.682946, 4.2616], [5.4074, 6.243928, 6.3924], [5.4074, 4.682946, 8.5232], [5.4074, 6.243928, 10.654], [4.05555, 7.024419, 0.0], [4.05555, 8.585401, 2.1308], [4.05555, 7.024419, 4.2616], [4.05555, 8.585401, 6.3924], [4.05555, 7.024419, 8.5232], [4.05555, 8.585401, 10.654]]}, "relaxed_by_dft_angstrom": {"symbols": ["Ru", "Ru", "Ru", "Ru", "Ru", "Ru", "Ru", "Ru", "Ru", "Ru", "Ru", "Ru", "Ru", "Ru", "Ru", "Ru", "Ru", "Ru", "Ru", "Ru", "Ru", "Ru", "Ru", "Ru", "Ru", "Ru", "Ru", "Ru", "Ru", "Ru", "Ru", "Ru", "Ru", "Ru", "Ru", "Ru", "Ru", "Ru", "Ru", "Ru", "Ru", "Ru", "Ru", "Ru", "Ru", "Ru", "Ru", "Ru", "Ru", "Ru", "Ru", "Ru", "Ru", "Ru", "Ru", "Ru", "Ru", "Ru", "Ru", "Ru", "Ru", "Ru", "Ru", "Ru", "Ru", "Ru", "Ru", "Ru", "Ru", "Ru", "Ru", "Ru", "Ru", "Ru", "Ru", "Ru", "Ru", "Ru", "Ru", "Ru", "Ru", "Ru", "Ru", "Ru", "Ru", "Ru", "Ru", "Ru", "Ru", "Ru", "Ru", "Ru", "Ru", "Ru", "Ru", "Ru"], "cell": [[10.8148, 0.0, 0.0], [-5.4074, 9.365892, 0.0], [0.0, 0.0, 12.7848]], "positions": [[-0.0, -0.0, -0.0], [0.0, 1.560982, 2.1308], [-0.0, -0.0, 4.2616], [0.0, 1.560982, 6.3924], [-0.0, -0.0, 8.5232], [0.0, 1.560982, 10.654], [-1.35185, 2.341473, -0.0], [-1.35185, 3.902455, 2.1308], [-1.35185, 2.341473, 4.2616], [-1.35185, 3.902455, 6.3924], [-1.35185, 2.341473, 8.5232], [-1.35185, 3.902455, 10.654], [-2.7037, 4.682946, -0.0], [-2.7037, 6.243928, 2.1308], [-2.7037, 4.682946, 4.2616], [-2.7037, 6.243928, 6.3924], [-2.7037, 4.682946, 8.5232], [-2.7037, 6.243928, 10.654], [-4.05555, 7.024419, -0.0], [-4.05555, 8.585401, 2.1308], [-4.05555, 7.024419, 4.2616], [-4.05555, 8.585401, 6.3924], [-4.05555, 7.024419, 8.5232], [-4.05555, 8.585401, 10.654], [2.7037, -0.0, -0.0], [2.7037, 1.560982, 2.1308], [2.7037, -0.0, 4.2616], [2.7037, 1.560982, 6.3924], [2.7037, -0.0, 8.5232], [2.7037, 1.560982, 10.654], [1.35185, 2.341473, -0.0], [1.35185, 3.902455, 2.1308], [1.35185, 2.341473, 4.2616], [1.35185, 3.902455, 6.3924], [1.35185, 2.341473, 8.5232], [1.35185, 3.902455, 10.654], [-0.0, 4.682946, -0.0], [0.0, 6.243928, 2.1308], [-0.0, 4.682946, 4.2616], [0.0, 6.243928, 6.3924], [-0.0, 4.682946, 8.5232], [0.0, 6.243928, 10.654], [-1.35185, 7.024419, -0.0], [-1.35185, 8.585401, 2.1308], [-1.35185, 7.024419, 4.2616], [-1.35185, 8.585401, 6.3924], [-1.35185, 7.024419, 8.5232], [-1.35185, 8.585401, 10.654], [5.4074, -0.0, -0.0], [5.4074, 1.560982, 2.1308], [5.4074, -0.0, 4.2616], [5.4074, 1.560982, 6.3924], [5.4074, -0.0, 8.5232], [5.4074, 1.560982, 10.654], [4.05555, 2.341473, -0.0], [4.05555, 3.902455, 2.1308], [4.05555, 2.341473, 4.2616], [4.05555, 3.902455, 6.3924], [4.05555, 2.341473, 8.5232], [4.05555, 3.902455, 10.654], [2.7037, 4.682946, -0.0], [2.7037, 6.243928, 2.1308], [2.7037, 4.682946, 4.2616], [2.7037, 6.243928, 6.3924], [2.7037, 4.682946, 8.5232], [2.7037, 6.243928, 10.654], [1.35185, 7.024419, -0.0], [1.35185, 8.585401, 2.1308], [1.35185, 7.024419, 4.2616], [1.35185, 8.585401, 6.3924], [1.35185, 7.024419, 8.5232], [1.35185, 8.585401, 10.654], [8.1111, -0.0, -0.0], [8.1111, 1.560982, 2.1308], [8.1111, -0.0, 4.2616], [8.1111, 1.560982, 6.3924], [8.1111, -0.0, 8.5232], [8.1111, 1.560982, 10.654], [6.75925, 2.341473, -0.0], [6.75925, 3.902455, 2.1308], [6.75925, 2.341473, 4.2616], [6.75925, 3.902455, 6.3924], [6.75925, 2.341473, 8.5232], [6.75925, 3.902455, 10.654], [5.4074, 4.682946, -0.0], [5.4074, 6.243928, 2.1308], [5.4074, 4.682946, 4.2616], [5.4074, 6.243928, 6.3924], [5.4074, 4.682946, 8.5232], [5.4074, 6.243928, 10.654], [4.05555, 7.024419, -0.0], [4.05555, 8.585401, 2.1308], [4.05555, 7.024419, 4.2616], [4.05555, 8.585401, 6.3924], [4.05555, 7.024419, 8.5232], [4.05555, 8.585401, 10.654]]}}, {"cell": "grain with one Se", "site": "in place of one Ru, 12 neighbours at 2.68–2.75 Å and the next at 3.78", "energy_from_the_grain_eV": 0.0, "k_mesh": [5, 5, 5], "energy_eV": -565092.9573751107, "stress_GPa": [[-0.7529, -0.0, -0.0], [-0.0, -0.7529, -0.0], [-0.0, -0.0, -0.9434]], "total_site_moment_bohr_magnetons": 0.0, "start_made_by": "relaxation in the learned potential PET-OMat", "start_angstrom": {"symbols": ["Se", "Ru", "Ru", "Ru", "Ru", "Ru", "Ru", "Ru", "Ru", "Ru", "Ru", "Ru", "Ru", "Ru", "Ru", "Ru", "Ru", "Ru", "Ru", "Ru", "Ru", "Ru", "Ru", "Ru", "Ru", "Ru", "Ru", "Ru", "Ru", "Ru", "Ru", "Ru", "Ru", "Ru", "Ru", "Ru", "Ru", "Ru", "Ru", "Ru", "Ru", "Ru", "Ru", "Ru", "Ru", "Ru", "Ru", "Ru", "Ru", "Ru", "Ru", "Ru", "Ru", "Ru", "Ru", "Ru", "Ru", "Ru", "Ru", "Ru", "Ru", "Ru", "Ru", "Ru", "Ru", "Ru", "Ru", "Ru", "Ru", "Ru", "Ru", "Ru", "Ru", "Ru", "Ru", "Ru", "Ru", "Ru", "Ru", "Ru", "Ru", "Ru", "Ru", "Ru", "Ru", "Ru", "Ru", "Ru", "Ru", "Ru", "Ru", "Ru", "Ru", "Ru", "Ru", "Ru"], "cell": [[10.8148, 0.0, 0.0], [-5.4074, 9.365892, 0.0], [0.0, 0.0, 12.7848]], "positions": [[0.000944, 0.003896, 0.004883], [0.000944, 1.581116, 2.167922], [0.000944, 0.003896, 4.260984], [0.000944, 1.562626, 6.397283], [0.000944, 0.003896, 8.533582], [0.000944, 1.581116, 10.626644], [-1.381166, 2.386886, 0.004883], [-1.35151, 3.910843, 2.145372], [-1.35354, 2.34707, 4.272115], [-1.35148, 3.907408, 6.397283], [-1.35354, 2.34707, 8.522451], [-1.35151, 3.910843, 10.649194], [-2.696179, 4.69064, 0.004883], [-2.699168, 6.245056, 2.145372], [-2.703045, 4.686676, 4.269354], [-2.702128, 6.2468, 6.397283], [-2.703045, 4.686676, 8.525212], [-2.699168, 6.245056, 10.649194], [-4.033782, 6.981351, 0.004883], [-4.040544, 8.581179, 2.167922], [-4.05445, 7.025184, 4.272115], [-4.056557, 8.590424, 6.397283], [-4.05445, 7.025184, 8.522451], [-4.040544, 8.581179, 10.626644], [2.755728, 0.009344, 0.004883], [2.702385, 1.563574, 2.134859], [2.707433, 0.005327, 4.272115], [2.704372, 1.564721, 6.397283], [2.707433, 0.005327, 8.522451], [2.702385, 1.563574, 10.659707], [1.383054, 2.386886, 0.004883], [1.353398, 3.910843, 2.145372], [1.355428, 2.34707, 4.272115], [1.353368, 3.907408, 6.397283], [1.355428, 2.34707, 8.522451], [1.353398, 3.910843, 10.649194], [0.000944, 4.683232, 0.004883], [0.000944, 6.247824, 2.134449], [0.000944, 4.690287, 4.269079], [0.000944, 6.247824, 6.397283], [0.000944, 4.690287, 8.525487], [0.000944, 6.247824, 10.660117], [-1.354033, 7.030121, 0.004883], [-1.346715, 8.587575, 2.145372], [-1.347923, 7.026593, 4.269079], [-1.349705, 8.589266, 6.397283], [-1.347923, 7.026593, 8.525487], [-1.346715, 8.587575, 10.649194], [5.408344, -0.003698, 0.004883], [5.408344, 1.566312, 2.140091], [5.408344, 0.00423, 4.269354], [5.408344, 1.566359, 6.397283], [5.408344, 0.00423, 8.525212], [5.408344, 1.566312, 10.654475], [4.057987, 2.346231, 0.004883], [4.057735, 3.905635, 2.140091], [4.054926, 2.344464, 4.267278], [4.057776, 3.905611, 6.397283], [4.054926, 2.344464, 8.527288], [4.057735, 3.905635, 10.654475], [2.698067, 4.69064, 0.004883], [2.701056, 6.245056, 2.145372], [2.704933, 4.686676, 4.269354], [2.704016, 6.2468, 6.397283], [2.704933, 4.686676, 8.525212], [2.701056, 6.245056, 10.649194], [1.355921, 7.030121, 0.004883], [1.348603, 8.587575, 2.145372], [1.349811, 7.026593, 4.269079], [1.351593, 8.589266, 6.397283], [1.349811, 7.026593, 8.525487], [1.348603, 8.587575, 10.649194], [8.06096, 0.009344, 0.004883], [8.114303, 1.563574, 2.134859], [8.109255, 0.005327, 4.272115], [8.112316, 1.564721, 6.397283], [8.109255, 0.005327, 8.522451], [8.114303, 1.563574, 10.659707], [6.758701, 2.346231, 0.004883], [6.758953, 3.905635, 2.140091], [6.761762, 2.344464, 4.267278], [6.758912, 3.905611, 6.397283], [6.761762, 2.344464, 8.527288], [6.758953, 3.905635, 10.654475], [5.408344, 4.685119, 0.004883], [5.408344, 6.250433, 2.134859], [5.408344, 4.688654, 4.267278], [5.408344, 6.248139, 6.397283], [5.408344, 4.688654, 8.527288], [5.408344, 6.250433, 10.659707], [4.03567, 6.981351, 0.004883], [4.042432, 8.581179, 2.167922], [4.056338, 7.025184, 4.272115], [4.058445, 8.590424, 6.397283], [4.056338, 7.025184, 8.522451], [4.042432, 8.581179, 10.626644]]}, "relaxed_by_dft_angstrom": {"symbols": ["Se", "Ru", "Ru", "Ru", "Ru", "Ru", "Ru", "Ru", "Ru", "Ru", "Ru", "Ru", "Ru", "Ru", "Ru", "Ru", "Ru", "Ru", "Ru", "Ru", "Ru", "Ru", "Ru", "Ru", "Ru", "Ru", "Ru", "Ru", "Ru", "Ru", "Ru", "Ru", "Ru", "Ru", "Ru", "Ru", "Ru", "Ru", "Ru", "Ru", "Ru", "Ru", "Ru", "Ru", "Ru", "Ru", "Ru", "Ru", "Ru", "Ru", "Ru", "Ru", "Ru", "Ru", "Ru", "Ru", "Ru", "Ru", "Ru", "Ru", "Ru", "Ru", "Ru", "Ru", "Ru", "Ru", "Ru", "Ru", "Ru", "Ru", "Ru", "Ru", "Ru", "Ru", "Ru", "Ru", "Ru", "Ru", "Ru", "Ru", "Ru", "Ru", "Ru", "Ru", "Ru", "Ru", "Ru", "Ru", "Ru", "Ru", "Ru", "Ru", "Ru", "Ru", "Ru", "Ru"], "cell": [[10.8148, 0.0, 0.0], [-5.4074, 9.365892, 0.0], [0.0, 0.0, 12.7848]], "positions": [[0.000944, 0.003896, 0.004883], [0.000944, 1.583029, 2.164705], [0.000944, 0.003896, 4.260548], [0.000944, 1.564484, 6.397283], [0.000944, 0.003896, 8.534018], [0.000944, 1.583029, 10.629861], [-1.38611, 2.383962, 0.004883], [-1.353206, 3.90898, 2.142687], [-1.354902, 2.348514, 4.271007], [-1.35242, 3.907998, 6.397283], [-1.354902, 2.348514, 8.523559], [-1.353206, 3.90898, 10.651879], [-2.699273, 4.688853, 0.004883], [-2.70163, 6.244518, 2.142687], [-2.702796, 4.686819, 4.27154], [-2.702087, 6.24569, 6.397283], [-2.702796, 4.686819, 8.523026], [-2.70163, 6.244518, 10.651879], [-4.038786, 6.978531, 0.004883], [-4.038887, 8.580222, 2.164705], [-4.053881, 7.023283, 4.271007], [-4.054947, 8.589495, 6.397283], [-4.053881, 7.023283, 8.523559], [-4.038887, 8.580222, 10.629861], [2.755668, 0.015088, 0.004883], [2.704916, 1.565035, 2.139557], [2.709365, 0.005785, 4.271007], [2.702779, 1.563802, 6.397283], [2.709365, 0.005785, 8.523559], [2.704916, 1.565035, 10.655009], [1.387998, 2.383962, 0.004883], [1.355094, 3.90898, 2.142687], [1.35679, 2.348514, 4.271007], [1.354308, 3.907998, 6.397283], [1.35679, 2.348514, 8.523559], [1.355094, 3.90898, 10.651879], [0.000944, 4.682096, 0.004883], [0.000944, 6.247824, 2.137483], [0.000944, 4.687179, 4.266643], [0.000944, 6.247824, 6.397283], [0.000944, 4.687179, 8.527923], [0.000944, 6.247824, 10.657083], [-1.355017, 7.030689, 0.004883], [-1.34748, 8.589975, 2.142687], [-1.350614, 7.028147, 4.266643], [-1.348723, 8.589785, 6.397283], [-1.350614, 7.028147, 8.527923], [-1.34748, 8.589975, 10.651879], [5.408344, -0.000125, 0.004883], [5.408344, 1.565714, 2.141067], [5.408344, 0.003943, 4.27154], [5.408344, 1.567221, 6.397283], [5.408344, 0.003943, 8.523026], [5.408344, 1.565714, 10.653499], [4.055014, 2.344515, 0.004883], [4.057218, 3.905934, 2.141067], [4.053166, 2.343448, 4.267265], [4.058523, 3.90518, 6.397283], [4.053166, 2.343448, 8.527301], [4.057218, 3.905934, 10.653499], [2.701161, 4.688853, 0.004883], [2.703518, 6.244518, 2.142687], [2.704684, 4.686819, 4.27154], [2.703975, 6.24569, 6.397283], [2.704684, 4.686819, 8.523026], [2.703518, 6.244518, 10.651879], [1.356905, 7.030689, 0.004883], [1.349368, 8.589975, 2.142687], [1.352502, 7.028147, 4.266643], [1.350611, 8.589785, 6.397283], [1.352502, 7.028147, 8.527923], [1.349368, 8.589975, 10.651879], [8.06102, 0.015088, 0.004883], [8.111772, 1.565035, 2.139557], [8.107323, 0.005785, 4.271007], [8.113909, 1.563802, 6.397283], [8.107323, 0.005785, 8.523559], [8.111772, 1.565035, 10.655009], [6.761674, 2.344515, 0.004883], [6.75947, 3.905934, 2.141067], [6.763522, 2.343448, 4.267265], [6.758165, 3.90518, 6.397283], [6.763522, 2.343448, 8.527301], [6.75947, 3.905934, 10.653499], [5.408344, 4.688551, 0.004883], [5.408344, 6.247511, 2.139557], [5.408344, 4.690686, 4.267265], [5.408344, 6.249977, 6.397283], [5.408344, 4.690686, 8.527301], [5.408344, 6.247511, 10.655009], [4.040674, 6.978531, 0.004883], [4.040775, 8.580222, 2.164705], [4.055769, 7.023283, 4.271007], [4.056835, 8.589495, 6.397283], [4.055769, 7.023283, 8.523559], [4.040775, 8.580222, 10.629861]]}}, {"cell": "clean Σ7(21-30) tilt boundary", "k_mesh": [4, 5, 2], "energy_eV": -518367.3519199305, "stress_GPa": [[-1.9468, 0.0, -0.1943], [0.0, -1.3993, 0.0], [-0.1943, 0.0, 0.2941]], "total_site_moment_bohr_magnetons": 0.0, "start_made_by": "relaxation in the learned potential PET-OMat", "start_angstrom": {"symbols": ["Ru", "Ru", "Ru", "Ru", "Ru", "Ru", "Ru", "Ru", "Ru", "Ru", "Ru", "Ru", "Ru", "Ru", "Ru", "Ru", "Ru", "Ru", "Ru", "Ru", "Ru", "Ru", "Ru", "Ru", "Ru", "Ru", "Ru", "Ru", "Ru", "Ru", "Ru", "Ru", "Ru", "Ru", "Ru", "Ru", "Ru", "Ru", "Ru", "Ru", "Ru", "Ru", "Ru", "Ru", "Ru", "Ru", "Ru", "Ru", "Ru", "Ru", "Ru", "Ru", "Ru", "Ru", "Ru", "Ru", "Ru", "Ru", "Ru", "Ru", "Ru", "Ru", "Ru", "Ru", "Ru", "Ru", "Ru", "Ru", "Ru", "Ru", "Ru", "Ru", "Ru", "Ru", "Ru", "Ru", "Ru", "Ru", "Ru", "Ru", "Ru", "Ru", "Ru", "Ru", "Ru", "Ru", "Ru", "Ru"], "cell": [[8.5232, 0.0, 0.0], [0.0, 7.153318, 0.0], [1.70464, 0.0, 19.963102]], "positions": [[2.776011, 2.467743, 15.39918], [4.81435, 0.773659, 15.719902], [2.808859, 4.809463, 16.422258], [4.910156, 3.308868, 16.615351], [2.728512, 0.270566, 17.133561], [4.891483, 5.930057, 17.470215], [2.756211, 2.788362, 18.078582], [4.881137, 1.284975, 18.338855], [2.767071, 5.379304, 18.95498], [4.892705, 3.832356, 19.229319], [2.755168, 0.773532, 19.828741], [3.191268, 6.391709, 0.158224], [1.053731, 3.332886, 0.757645], [3.179365, 1.785938, 1.031984], [1.065299, 5.880266, 1.648109], [3.190225, 4.376879, 1.908382], [1.054953, 1.235184, 2.516749], [3.217925, 6.894676, 2.853404], [1.03628, 3.856374, 3.371614], [3.137577, 2.355778, 3.564706], [1.132086, 6.391582, 4.267062], [3.170425, 4.697498, 4.587784], [1.891945, 6.044402, 14.569336], [4.115206, 4.350318, 14.248614], [1.859097, 1.232805, 13.546257], [4.0194, 6.885527, 13.353165], [1.939445, 3.847225, 12.834955], [4.038073, 2.353398, 12.4983], [1.911745, 6.365021, 11.889934], [4.048419, 4.861634, 11.62966], [1.900885, 1.802645, 11.013536], [4.036851, 0.255697, 10.739197], [1.912788, 4.350191, 10.139775], [4.033648, 2.81505, 9.847189], [1.909585, 6.909545, 9.247768], [4.045551, 5.362597, 8.973429], [1.898017, 2.303607, 8.357304], [4.034691, 0.800221, 8.097031], [1.908363, 4.811843, 7.488664], [4.006992, 3.318017, 7.15201], [1.927036, 0.279715, 6.6338], [4.087339, 5.932437, 6.440707], [1.83123, 2.814923, 5.738351], [4.054491, 1.120839, 5.417629], [7.037611, 2.467743, 15.39918], [9.07595, 0.773659, 15.719902], [7.070459, 4.809463, 16.422258], [9.171756, 3.308868, 16.615351], [6.990112, 0.270566, 17.133561], [9.153083, 5.930057, 17.470215], [7.017811, 2.788362, 18.078582], [9.142737, 1.284975, 18.338855], [7.028671, 5.379304, 18.95498], [9.154305, 3.832356, 19.229319], [7.016768, 0.773532, 19.828741], [7.452868, 6.391709, 0.158224], [5.315331, 3.332886, 0.757645], [7.440965, 1.785938, 1.031984], [5.326899, 5.880266, 1.648109], [7.451825, 4.376879, 1.908382], [5.316553, 1.235184, 2.516749], [7.479525, 6.894676, 2.853404], [5.29788, 3.856374, 3.371614], [7.399177, 2.355778, 3.564706], [5.393686, 6.391582, 4.267062], [7.432025, 4.697498, 4.587784], [6.153545, 6.044402, 14.569336], [8.376806, 4.350318, 14.248614], [6.120697, 1.232805, 13.546257], [8.281, 6.885527, 13.353165], [6.201045, 3.847225, 12.834955], [8.299673, 2.353398, 12.4983], [6.173345, 6.365021, 11.889934], [8.310019, 4.861634, 11.62966], [6.162485, 1.802645, 11.013536], [8.298451, 0.255697, 10.739197], [6.174388, 4.350191, 10.139775], [8.295248, 2.81505, 9.847189], [6.171185, 6.909545, 9.247768], [8.307151, 5.362597, 8.973429], [6.159617, 2.303607, 8.357304], [8.296291, 0.800221, 8.097031], [6.169963, 4.811843, 7.488664], [8.268592, 3.318017, 7.15201], [6.188636, 0.279715, 6.6338], [8.348939, 5.932437, 6.440707], [6.09283, 2.814923, 5.738351], [8.316091, 1.120839, 5.417629]]}, "relaxed_by_dft_angstrom": {"symbols": ["Ru", "Ru", "Ru", "Ru", "Ru", "Ru", "Ru", "Ru", "Ru", "Ru", "Ru", "Ru", "Ru", "Ru", "Ru", "Ru", "Ru", "Ru", "Ru", "Ru", "Ru", "Ru", "Ru", "Ru", "Ru", "Ru", "Ru", "Ru", "Ru", "Ru", "Ru", "Ru", "Ru", "Ru", "Ru", "Ru", "Ru", "Ru", "Ru", "Ru", "Ru", "Ru", "Ru", "Ru", "Ru", "Ru", "Ru", "Ru", "Ru", "Ru", "Ru", "Ru", "Ru", "Ru", "Ru", "Ru", "Ru", "Ru", "Ru", "Ru", "Ru", "Ru", "Ru", "Ru", "Ru", "Ru", "Ru", "Ru", "Ru", "Ru", "Ru", "Ru", "Ru", "Ru", "Ru", "Ru", "Ru", "Ru", "Ru", "Ru", "Ru", "Ru", "Ru", "Ru", "Ru", "Ru", "Ru", "Ru"], "cell": [[8.5232, 0.0, 0.0], [0.0, 7.153318, 0.0], [1.70464, 0.0, 19.963102]], "positions": [[2.792939, 2.470579, 15.385663], [4.820038, 0.774963, 15.722525], [2.79721, 4.809615, 16.422747], [4.915034, 3.316141, 16.624051], [2.727698, 0.266132, 17.116726], [4.895806, 5.927528, 17.459346], [2.752251, 2.7919, 18.072593], [4.882865, 1.288611, 18.333454], [2.772863, 5.387952, 18.953972], [4.893718, 3.840813, 19.221853], [2.755332, 0.76991, 19.826138], [3.191104, 6.395331, 0.160826], [1.052719, 3.324428, 0.765111], [3.173573, 1.777289, 1.032992], [1.063571, 5.87663, 1.65351], [3.194185, 4.373341, 1.914371], [1.05063, 1.237713, 2.527618], [3.218738, 6.89911, 2.870238], [1.031402, 3.849101, 3.362913], [3.149226, 2.355627, 3.564217], [1.126398, 6.390279, 4.264439], [3.153497, 4.694662, 4.601301], [1.875017, 6.047238, 14.582852], [4.109518, 4.351622, 14.24599], [1.870746, 1.232956, 13.545768], [4.014522, 6.8928, 13.344464], [1.940258, 3.842791, 12.851789], [4.03375, 2.350869, 12.509169], [1.915705, 6.368559, 11.895922], [4.046691, 4.86527, 11.635061], [1.895093, 1.811293, 11.014543], [4.035839, 0.264154, 10.746662], [1.912624, 4.346569, 10.142377], [4.033812, 2.818672, 9.844587], [1.910598, 6.901087, 9.240302], [4.051343, 5.353948, 8.972421], [1.899745, 2.299971, 8.351903], [4.030731, 0.796682, 8.091042], [1.912686, 4.814372, 7.477795], [4.006178, 3.322451, 7.135175], [1.931914, 0.272442, 6.6425], [4.07569, 5.932286, 6.441196], [1.836918, 2.81362, 5.740974], [4.071419, 1.118003, 5.404112], [7.054539, 2.470579, 15.385663], [9.081638, 0.774963, 15.722525], [7.05881, 4.809615, 16.422747], [9.176634, 3.316141, 16.624051], [6.989298, 0.266132, 17.116726], [9.157406, 5.927528, 17.459346], [7.013851, 2.7919, 18.072593], [9.144465, 1.288611, 18.333454], [7.034463, 5.387952, 18.953972], [9.155318, 3.840813, 19.221853], [7.016932, 0.76991, 19.826138], [7.452704, 6.395331, 0.160826], [5.314319, 3.324428, 0.765111], [7.435173, 1.777289, 1.032992], [5.325171, 5.87663, 1.65351], [7.455785, 4.373341, 1.914371], [5.31223, 1.237713, 2.527618], [7.480338, 6.89911, 2.870238], [5.293002, 3.849101, 3.362913], [7.410826, 2.355627, 3.564217], [5.387998, 6.390279, 4.264439], [7.415097, 4.694662, 4.601301], [6.136617, 6.047238, 14.582852], [8.371118, 4.351622, 14.24599], [6.132346, 1.232956, 13.545768], [8.276122, 6.8928, 13.344464], [6.201858, 3.842791, 12.851789], [8.29535, 2.350869, 12.509169], [6.177305, 6.368559, 11.895922], [8.308291, 4.86527, 11.635061], [6.156693, 1.811293, 11.014543], [8.297439, 0.264154, 10.746662], [6.174224, 4.346569, 10.142377], [8.295412, 2.818672, 9.844587], [6.172198, 6.901087, 9.240302], [8.312943, 5.353948, 8.972421], [6.161345, 2.299971, 8.351903], [8.292331, 0.796682, 8.091042], [6.174286, 4.814372, 7.477795], [8.267778, 3.322451, 7.135175], [6.193514, 0.272442, 6.6425], [8.33729, 5.932286, 6.441196], [6.098518, 2.81362, 5.740974], [8.333019, 1.118003, 5.404112]]}}, {"cell": "Σ7(21-30) tilt boundary with one Se", "site": "in place of one Ru, 0.1 Å from site 2, 10 neighbours at 2.52–2.88 Å and the next at 3.65", "energy_from_the_grain_eV": -1.563, "k_mesh": [4, 5, 2], "energy_eV": -517954.4552810766, "stress_GPa": [[-2.6893, 0.1344, -0.5046], [0.1344, -1.8999, -0.0512], [-0.5046, -0.0512, -0.1816]], "total_site_moment_bohr_magnetons": 0.0, "start_made_by": "relaxation in the learned potential PET-OMat", "start_angstrom": {"symbols": ["Ru", "Ru", "Ru", "Ru", "Ru", "Ru", "Ru", "Ru", "Ru", "Ru", "Ru", "Ru", "Ru", "Ru", "Ru", "Ru", "Ru", "Ru", "Ru", "Ru", "Ru", "Ru", "Ru", "Ru", "Ru", "Ru", "Ru", "Ru", "Ru", "Ru", "Ru", "Ru", "Ru", "Ru", "Ru", "Ru", "Ru", "Ru", "Ru", "Ru", "Ru", "Ru", "Se", "Ru", "Ru", "Ru", "Ru", "Ru", "Ru", "Ru", "Ru", "Ru", "Ru", "Ru", "Ru", "Ru", "Ru", "Ru", "Ru", "Ru", "Ru", "Ru", "Ru", "Ru", "Ru", "Ru", "Ru", "Ru", "Ru", "Ru", "Ru", "Ru", "Ru", "Ru", "Ru", "Ru", "Ru", "Ru", "Ru", "Ru", "Ru", "Ru", "Ru", "Ru", "Ru", "Ru", "Ru", "Ru"], "cell": [[8.5232, 0.0, 0.0], [0.0, 7.153318, 0.0], [1.70464, 0.0, 19.963102]], "positions": [[2.781859, 2.479102, 15.393601], [4.811139, 0.777972, 15.723314], [2.784919, 4.813897, 16.427538], [4.901439, 3.31991, 16.6332], [2.713278, 0.273649, 17.120473], [4.879998, 5.933054, 17.466793], [2.734807, 2.796567, 18.077923], [4.86438, 1.293767, 18.340967], [2.752424, 5.393263, 18.95593], [4.873629, 3.845966, 19.228351], [2.736608, 0.77709, 19.827696], [3.167937, 6.400268, 0.167216], [1.029728, 3.331355, 0.761374], [3.153911, 1.784513, 1.051563], [1.036365, 5.876655, 1.652898], [3.170864, 4.374636, 1.920657], [1.023061, 1.241257, 2.520232], [3.190476, 6.896279, 2.887881], [0.985101, 3.874874, 3.325053], [3.104835, 2.36488, 3.593174], [1.084413, 6.397, 4.254476], [3.122033, 4.765181, 4.613011], [1.888639, 6.054957, 14.584638], [4.120173, 4.352627, 14.257573], [1.887021, 1.235781, 13.550198], [4.030002, 6.895794, 13.348205], [1.957126, 3.847558, 12.863812], [4.05206, 2.353245, 12.514663], [1.936549, 6.372453, 11.900722], [4.068187, 4.864933, 11.645021], [1.91842, 1.821715, 11.009017], [4.059038, 0.266312, 10.750081], [1.936314, 4.34545, 10.153155], [4.065888, 2.819795, 9.854152], [1.936731, 6.885113, 9.237736], [4.091736, 5.353843, 8.990962], [1.929974, 2.287993, 8.40734], [4.061776, 0.795883, 8.081026], [1.946942, 4.897095, 7.516505], [4.031101, 3.332594, 7.138311], [1.954098, 0.256485, 6.625907], [4.120596, 5.921679, 6.467624], [1.844788, 2.755047, 5.800029], [4.154482, 1.078231, 5.345254], [7.042171, 2.478348, 15.395914], [9.072215, 0.778006, 15.722463], [7.045177, 4.813405, 16.427821], [9.163416, 3.319665, 16.630107], [6.974054, 0.272785, 17.121998], [9.141522, 5.933036, 17.462879], [6.995365, 2.795698, 18.079141], [9.125087, 1.293105, 18.337519], [7.012918, 5.392142, 18.956932], [9.133403, 3.846096, 19.222831], [6.991103, 0.772967, 19.830961], [7.429098, 6.401954, 0.161565], [5.289669, 3.326906, 0.770984], [7.407706, 1.780532, 1.033898], [5.29916, 5.877826, 1.655519], [7.419119, 4.378565, 1.906372], [5.281292, 1.238424, 2.545364], [7.449779, 6.9118, 2.865491], [5.261361, 3.844343, 3.372869], [7.385298, 2.366574, 3.55832], [5.374118, 6.36462, 4.261322], [7.388331, 4.702587, 4.600692], [6.149768, 6.05599, 14.586197], [8.381254, 4.352217, 14.257743], [6.148446, 1.237279, 13.551179], [8.292505, 6.89513, 13.349393], [6.219138, 3.846272, 12.863457], [8.315264, 2.353286, 12.513739], [6.197037, 6.370453, 11.903859], [8.329822, 4.865648, 11.644549], [6.179444, 1.811006, 11.020805], [8.319503, 0.265921, 10.754572], [6.198886, 4.344669, 10.158429], [8.314861, 2.819931, 9.853707], [6.197249, 6.906178, 9.248762], [8.328919, 5.356487, 8.988549], [6.188889, 2.300211, 8.351884], [8.321481, 0.797213, 8.097057], [6.206595, 4.806128, 7.484006], [8.302323, 3.333749, 7.127162], [6.224135, 0.25341, 6.654929], [8.351775, 5.927256, 6.452207], [6.116077, 2.805292, 5.746446], [8.289313, 1.10451, 5.420781]]}, "relaxed_by_dft_angstrom": {"symbols": ["Ru", "Ru", "Ru", "Ru", "Ru", "Ru", "Ru", "Ru", "Ru", "Ru", "Ru", "Ru", "Ru", "Ru", "Ru", "Ru", "Ru", "Ru", "Ru", "Ru", "Ru", "Ru", "Ru", "Ru", "Ru", "Ru", "Ru", "Ru", "Ru", "Ru", "Ru", "Ru", "Ru", "Ru", "Ru", "Ru", "Ru", "Ru", "Ru", "Ru", "Ru", "Ru", "Se", "Ru", "Ru", "Ru", "Ru", "Ru", "Ru", "Ru", "Ru", "Ru", "Ru", "Ru", "Ru", "Ru", "Ru", "Ru", "Ru", "Ru", "Ru", "Ru", "Ru", "Ru", "Ru", "Ru", "Ru", "Ru", "Ru", "Ru", "Ru", "Ru", "Ru", "Ru", "Ru", "Ru", "Ru", "Ru", "Ru", "Ru", "Ru", "Ru", "Ru", "Ru", "Ru", "Ru", "Ru", "Ru"], "cell": [[8.5232, 0.0, 0.0], [0.0, 7.153318, 0.0], [1.70464, 0.0, 19.963102]], "positions": [[2.781249, 2.475967, 15.395962], [4.813585, 0.773184, 15.726054], [2.784936, 4.813183, 16.428112], [4.902128, 3.318121, 16.632302], [2.71527, 0.270877, 17.120961], [4.881597, 5.931588, 17.469192], [2.736828, 2.795207, 18.078858], [4.866839, 1.291875, 18.338014], [2.756466, 5.392969, 18.955938], [4.873119, 3.845872, 19.228709], [2.737848, 0.776034, 19.827288], [3.17373, 6.397914, 0.165617], [1.031292, 3.326088, 0.762754], [3.160334, 1.783439, 1.049934], [1.039787, 5.86741, 1.652783], [3.176544, 4.375428, 1.927914], [1.032376, 1.235191, 2.497738], [3.194609, 6.891367, 2.880959], [0.986535, 3.865012, 3.340848], [3.088019, 2.36101, 3.583546], [1.092061, 6.398684, 4.248444], [3.133839, 4.768912, 4.615789], [1.889267, 6.052793, 14.580398], [4.120068, 4.353698, 14.257801], [1.881846, 1.237061, 13.550844], [4.029093, 6.896558, 13.349532], [1.955258, 3.848567, 12.859728], [4.050525, 2.355158, 12.518524], [1.934403, 6.376162, 11.898692], [4.066163, 4.868196, 11.645711], [1.914033, 1.821261, 11.012365], [4.055635, 0.267996, 10.747569], [1.934468, 4.347173, 10.14922], [4.060745, 2.817547, 9.861308], [1.934624, 6.894054, 9.227172], [4.084016, 5.362017, 8.988406], [1.917438, 2.296241, 8.421443], [4.065602, 0.801344, 8.087827], [1.945827, 4.902599, 7.51243], [4.032406, 3.329172, 7.14725], [1.948909, 0.285324, 6.604242], [4.121325, 5.930605, 6.466717], [1.847642, 2.756024, 5.805998], [4.148661, 1.085738, 5.346745], [7.039871, 2.478517, 15.39819], [9.073006, 0.774544, 15.72359], [7.045602, 4.81475, 16.428868], [9.162771, 3.317275, 16.628537], [6.978878, 0.271672, 17.126019], [9.143564, 5.930804, 17.463781], [6.997678, 2.793664, 18.081915], [9.127665, 1.290715, 18.335055], [7.017001, 5.39069, 18.957751], [9.134935, 3.841927, 19.222937], [6.992354, 0.768761, 19.828022], [7.433405, 6.399457, 0.162258], [5.290176, 3.324729, 0.771658], [7.407572, 1.779509, 1.031292], [5.303012, 5.872669, 1.655682], [7.42298, 4.375354, 1.903806], [5.279925, 1.238348, 2.549944], [7.452669, 6.910245, 2.863337], [5.272402, 3.839219, 3.377408], [7.388977, 2.35591, 3.551329], [5.379704, 6.366322, 4.263385], [7.409939, 4.704716, 4.589724], [6.151131, 6.05312, 14.582532], [8.381619, 4.349903, 14.256089], [6.148788, 1.235594, 13.552033], [8.293004, 6.892854, 13.348089], [6.215751, 3.845765, 12.862613], [8.312209, 2.356674, 12.51082], [6.19477, 6.36963, 11.901603], [8.327548, 4.868979, 11.64395], [6.175494, 1.810436, 11.026542], [8.316225, 0.268734, 10.753715], [6.196673, 4.347221, 10.154314], [8.309655, 2.818528, 9.861103], [6.19497, 6.908857, 9.250263], [8.333202, 5.359506, 8.985498], [6.176095, 2.303769, 8.354478], [8.318439, 0.802257, 8.10064], [6.200547, 4.80446, 7.497321], [8.303616, 3.341909, 7.126971], [6.210264, 0.257221, 6.66116], [8.355437, 5.922575, 6.452302], [6.123401, 2.816359, 5.748722], [8.259023, 1.088568, 5.422741]]}}, {"cell": "Σ7(21-30) tilt boundary with one Se", "site": "in place of one Ru, 0.2 Å from site 1, 10 neighbours at 2.45–2.75 Å and the next at 3.48", "energy_from_the_grain_eV": -1.507, "k_mesh": [4, 5, 2], "energy_eV": -517954.4003243178, "stress_GPa": [[-2.3521, 0.027, -0.0822], [0.027, -1.9, -0.555], [-0.0822, -0.555, 0.5269]], "total_site_moment_bohr_magnetons": 0.0, "start_made_by": "relaxation in the learned potential PET-OMat", "start_angstrom": {"symbols": ["Ru", "Ru", "Se", "Ru", "Ru", "Ru", "Ru", "Ru", "Ru", "Ru", "Ru", "Ru", "Ru", "Ru", "Ru", "Ru", "Ru", "Ru", "Ru", "Ru", "Ru", "Ru", "Ru", "Ru", "Ru", "Ru", "Ru", "Ru", "Ru", "Ru", "Ru", "Ru", "Ru", "Ru", "Ru", "Ru", "Ru", "Ru", "Ru", "Ru", "Ru", "Ru", "Ru", "Ru", "Ru", "Ru", "Ru", "Ru", "Ru", "Ru", "Ru", "Ru", "Ru", "Ru", "Ru", "Ru", "Ru", "Ru", "Ru", "Ru", "Ru", "Ru", "Ru", "Ru", "Ru", "Ru", "Ru", "Ru", "Ru", "Ru", "Ru", "Ru", "Ru", "Ru", "Ru", "Ru", "Ru", "Ru", "Ru", "Ru", "Ru", "Ru", "Ru", "Ru", "Ru", "Ru", "Ru", "Ru"], "cell": [[8.5232, 0.0, 0.0], [0.0, 7.153318, 0.0], [1.70464, 0.0, 19.963102]], "positions": [[2.77898, 2.469803, 15.329908], [4.830559, 0.802174, 15.720729], [2.899954, 4.829383, 16.509861], [4.954491, 3.316397, 16.632494], [2.722563, 0.348484, 17.098269], [4.921576, 5.96196, 17.456538], [2.753846, 2.784614, 18.093793], [4.896535, 1.310916, 18.33867], [2.764601, 5.407448, 18.978874], [4.901888, 3.859983, 19.220407], [2.756032, 0.797162, 19.809716], [3.196501, 6.412618, 0.163143], [1.054721, 3.343645, 0.760602], [3.176117, 1.793377, 1.035793], [1.064943, 5.892926, 1.639138], [3.196555, 4.386602, 1.916493], [1.053753, 1.251449, 2.52964], [3.218218, 6.911463, 2.870972], [1.032616, 3.862292, 3.364626], [3.150901, 2.366076, 3.570019], [1.127521, 6.400523, 4.264688], [3.151543, 4.70317, 4.604515], [1.854529, 6.048949, 14.668849], [4.113036, 4.334452, 14.24288], [1.876634, 1.194138, 13.556209], [4.012741, 6.870676, 13.364496], [1.935305, 3.820549, 12.868461], [4.029063, 2.331309, 12.515892], [1.911274, 6.342666, 11.918066], [4.039268, 4.845518, 11.641609], [1.889162, 1.796279, 11.030816], [4.02969, 0.249083, 10.762993], [1.909089, 4.332011, 10.148046], [4.028706, 2.805191, 9.85211], [1.906976, 6.887802, 9.254965], [4.047285, 5.342479, 8.980798], [1.896338, 2.287629, 8.359469], [4.02566, 0.785474, 8.101258], [1.910521, 4.805407, 7.489855], [4.003583, 3.312616, 7.144783], [1.927363, 0.26508, 6.650126], [4.073417, 5.925156, 6.446953], [1.835446, 2.812187, 5.745269], [4.064676, 1.115896, 5.413931], [7.053328, 2.483043, 15.381165], [9.052074, 0.798189, 15.727048], [7.062027, 4.821526, 16.421355], [9.166296, 3.339345, 16.608653], [6.992185, 0.284149, 17.123521], [9.146208, 5.961, 17.426852], [7.027063, 2.812064, 18.078432], [9.133328, 1.313679, 18.336335], [7.04355, 5.406489, 18.956032], [9.153369, 3.860936, 19.217556], [7.020622, 0.787673, 19.834371], [7.450617, 6.417835, 0.16367], [5.317106, 3.34359, 0.764252], [7.436818, 1.796301, 1.035987], [5.327588, 5.891974, 1.655139], [7.456242, 4.386494, 1.915865], [5.315348, 1.252006, 2.53437], [7.483623, 6.912049, 2.869982], [5.294025, 3.859581, 3.366603], [7.417252, 2.367451, 3.570297], [5.388729, 6.401057, 4.266497], [7.413501, 4.704788, 4.604524], [6.130527, 6.04853, 14.58969], [8.353405, 4.348557, 14.237444], [6.135242, 1.220531, 13.547093], [8.27813, 6.874646, 13.358886], [6.187003, 3.829035, 12.855221], [8.290987, 2.335054, 12.522416], [6.1756, 6.353513, 11.903818], [8.303758, 4.84425, 11.639717], [6.151895, 1.798286, 11.020438], [8.294941, 0.248547, 10.759575], [6.168569, 4.334202, 10.147849], [8.291859, 2.80547, 9.853098], [6.167599, 6.889838, 9.249322], [8.308615, 5.343192, 8.980149], [6.157772, 2.287977, 8.357827], [8.289411, 0.785354, 8.1012], [6.171502, 4.805739, 7.485505], [8.265146, 3.312569, 7.145983], [6.189178, 0.264691, 6.649783], [8.337219, 5.923919, 6.44751], [6.098846, 2.811174, 5.744407], [8.326633, 1.114054, 5.413471]]}, "relaxed_by_dft_angstrom": {"symbols": ["Ru", "Ru", "Se", "Ru", "Ru", "Ru", "Ru", "Ru", "Ru", "Ru", "Ru", "Ru", "Ru", "Ru", "Ru", "Ru", "Ru", "Ru", "Ru", "Ru", "Ru", "Ru", "Ru", "Ru", "Ru", "Ru", "Ru", "Ru", "Ru", "Ru", "Ru", "Ru", "Ru", "Ru", "Ru", "Ru", "Ru", "Ru", "Ru", "Ru", "Ru", "Ru", "Ru", "Ru", "Ru", "Ru", "Ru", "Ru", "Ru", "Ru", "Ru", "Ru", "Ru", "Ru", "Ru", "Ru", "Ru", "Ru", "Ru", "Ru", "Ru", "Ru", "Ru", "Ru", "Ru", "Ru", "Ru", "Ru", "Ru", "Ru", "Ru", "Ru", "Ru", "Ru", "Ru", "Ru", "Ru", "Ru", "Ru", "Ru", "Ru", "Ru", "Ru", "Ru", "Ru", "Ru", "Ru", "Ru"], "cell": [[8.5232, 0.0, 0.0], [0.0, 7.153318, 0.0], [1.70464, 0.0, 19.963102]], "positions": [[2.762664, 2.478366, 15.316862], [4.826834, 0.810418, 15.709123], [2.888809, 4.824962, 16.55035], [4.946924, 3.328355, 16.631611], [2.715937, 0.360619, 17.093047], [4.91207, 5.973383, 17.454942], [2.749786, 2.788818, 18.090315], [4.880598, 1.314058, 18.333181], [2.76184, 5.413845, 18.983641], [4.903494, 3.863843, 19.223921], [2.749837, 0.804713, 19.810975], [3.190028, 6.419544, 0.166319], [1.052536, 3.352463, 0.754022], [3.170518, 1.801002, 1.035762], [1.060717, 5.89356, 1.640606], [3.194373, 4.391139, 1.914684], [1.049551, 1.256349, 2.533475], [3.215041, 6.913637, 2.87104], [1.031495, 3.86371, 3.364374], [3.153473, 2.369001, 3.569297], [1.126075, 6.403147, 4.262257], [3.149993, 4.706688, 4.602014], [1.873757, 6.056022, 14.694877], [4.106506, 4.327314, 14.247129], [1.88204, 1.181608, 13.555979], [4.016336, 6.858597, 13.365082], [1.939138, 3.819858, 12.856948], [4.03653, 2.320646, 12.516173], [1.917774, 6.329986, 11.913209], [4.047839, 4.833972, 11.64042], [1.895369, 1.786145, 11.029866], [4.037972, 0.239879, 10.762193], [1.917595, 4.324422, 10.148152], [4.033642, 2.796503, 9.847954], [1.911131, 6.883744, 9.2574], [4.051262, 5.336954, 8.982993], [1.899064, 2.278326, 8.358317], [4.029934, 0.778036, 8.1026], [1.913071, 4.798647, 7.487951], [4.007684, 3.305181, 7.146311], [1.928267, 0.257859, 6.650744], [4.081948, 5.917381, 6.448045], [1.838606, 2.80816, 5.744271], [4.059441, 1.111906, 5.418016], [7.028144, 2.499906, 15.389533], [9.052505, 0.818216, 15.720585], [7.064055, 4.848434, 16.414637], [9.153904, 3.356983, 16.606641], [6.987293, 0.30069, 17.121293], [9.134492, 5.973453, 17.428601], [7.022092, 2.822471, 18.084643], [9.135333, 1.318549, 18.332845], [7.038434, 5.415138, 18.956906], [9.138588, 3.865507, 19.219946], [7.016977, 0.794408, 19.830245], [7.446117, 6.422943, 0.172448], [5.313122, 3.345038, 0.764826], [7.43383, 1.804304, 1.034985], [5.322259, 5.895522, 1.658953], [7.453767, 4.392645, 1.91333], [5.311843, 1.255923, 2.528141], [7.479955, 6.913261, 2.869962], [5.29198, 3.86335, 3.367402], [7.414455, 2.370599, 3.570368], [5.385912, 6.405963, 4.262095], [7.414071, 4.708046, 4.599785], [6.130959, 6.042856, 14.582819], [8.377907, 4.345599, 14.230237], [6.148257, 1.215384, 13.545211], [8.283493, 6.855461, 13.362754], [6.190441, 3.825073, 12.870087], [8.299389, 2.327428, 12.517176], [6.181482, 6.34174, 11.896674], [8.31028, 4.835097, 11.636194], [6.154125, 1.7902, 11.020825], [8.301576, 0.240333, 10.760919], [6.175966, 4.327048, 10.146752], [8.295233, 2.796265, 9.850516], [6.172756, 6.883787, 9.249776], [8.314177, 5.33706, 8.980603], [6.16201, 2.280271, 8.35597], [8.293573, 0.777511, 8.101907], [6.174396, 4.798829, 7.490367], [8.270161, 3.307447, 7.147821], [6.189987, 0.261882, 6.648554], [8.340172, 5.917451, 6.448395], [6.100366, 2.810597, 5.744821], [8.325579, 1.111923, 5.412634]]}}, {"cell": "Σ7(21-30) tilt boundary with one Se", "site": "in place of one Ru, 0.2 Å from site 3, 9 neighbours at 2.43–2.87 Å and the next at 3.33", "energy_from_the_grain_eV": -1.464, "k_mesh": [4, 5, 2], "energy_eV": -517954.3448139986, "stress_GPa": [[-2.4953, 0.1354, -0.23], [0.1354, -1.6147, 0.5397], [-0.23, 0.5397, -0.8889]], "total_site_moment_bohr_magnetons": 0.0, "start_made_by": "relaxation in the learned potential PET-OMat", "start_angstrom": {"symbols": ["Ru", "Ru", "Ru", "Ru", "Ru", "Ru", "Ru", "Ru", "Ru", "Ru", "Ru", "Ru", "Ru", "Ru", "Ru", "Ru", "Ru", "Ru", "Ru", "Ru", "Ru", "Ru", "Ru", "Ru", "Ru", "Ru", "Ru", "Ru", "Ru", "Ru", "Ru", "Ru", "Ru", "Ru", "Ru", "Ru", "Ru", "Ru", "Ru", "Ru", "Ru", "Ru", "Ru", "Ru", "Ru", "Ru", "Ru", "Ru", "Ru", "Ru", "Ru", "Ru", "Ru", "Ru", "Ru", "Ru", "Ru", "Ru", "Ru", "Ru", "Ru", "Ru", "Ru", "Ru", "Ru", "Se", "Ru", "Ru", "Ru", "Ru", "Ru", "Ru", "Ru", "Ru", "Ru", "Ru", "Ru", "Ru", "Ru", "Ru", "Ru", "Ru", "Ru", "Ru", "Ru", "Ru", "Ru", "Ru"], "cell": [[8.5232, 0.0, 0.0], [0.0, 7.153318, 0.0], [1.70464, 0.0, 19.963102]], "positions": [[2.785233, 2.483279, 15.391492], [4.816355, 0.789106, 15.719669], [2.796203, 4.82214, 16.427909], [4.908749, 3.330564, 16.629066], [2.722308, 0.284039, 17.114428], [4.891202, 5.946229, 17.455631], [2.743998, 2.811505, 18.076438], [4.875646, 1.307148, 18.330736], [2.767288, 5.41164, 18.950905], [4.883205, 3.863929, 19.219807], [2.750383, 0.789463, 19.817584], [3.183798, 6.414531, 0.161827], [1.048096, 3.350429, 0.767552], [3.163994, 1.804081, 1.02362], [1.054249, 5.905901, 1.648457], [3.166281, 4.393954, 1.921953], [1.053761, 1.278051, 2.503344], [3.220453, 6.933038, 2.859219], [0.998862, 3.905652, 3.406212], [3.119445, 2.380717, 3.583038], [1.178242, 6.464353, 4.242781], [3.144507, 4.720865, 4.612863], [1.873508, 6.043025, 14.591813], [4.114611, 4.347172, 14.254815], [1.882733, 1.219543, 13.555494], [4.018867, 6.880496, 13.355095], [1.946994, 3.827917, 12.867261], [4.042463, 2.336947, 12.526784], [1.923821, 6.351344, 11.907885], [4.055162, 4.846521, 11.649702], [1.905935, 1.793241, 11.031435], [4.046148, 0.247186, 10.762706], [1.924097, 4.323567, 10.158493], [4.045296, 2.798848, 9.860923], [1.921561, 6.879143, 9.258461], [4.055859, 5.338094, 8.997326], [1.918961, 2.265009, 8.370412], [4.040095, 0.773173, 8.105804], [1.932602, 4.791424, 7.49327], [4.0292, 3.302514, 7.153503], [1.937427, 0.234244, 6.653369], [4.105028, 5.915061, 6.456383], [1.85074, 2.801939, 5.769742], [4.064922, 1.126484, 5.42884], [7.047053, 2.483534, 15.391015], [9.078816, 0.78869, 15.719828], [7.058961, 4.821586, 16.427354], [9.172105, 3.331599, 16.628137], [6.983059, 0.283649, 17.114322], [9.152487, 5.946124, 17.452754], [7.006742, 2.80929, 18.071583], [9.1372, 1.307725, 18.32834], [7.024156, 5.408373, 18.949176], [9.146945, 3.86226, 19.232926], [7.004933, 0.789096, 19.818856], [7.44235, 6.415309, 0.152601], [5.294054, 3.347474, 0.755947], [7.42685, 1.795191, 1.021034], [5.31161, 5.888808, 1.652963], [7.442373, 4.383028, 1.86613], [5.288195, 1.274424, 2.513735], [7.480562, 6.985158, 2.814578], [5.245411, 3.852003, 3.335807], [7.40366, 2.314224, 3.562602], [5.36792, 6.436199, 4.251982], [7.28463, 4.765968, 4.538899], [6.134779, 6.04335, 14.592685], [8.376848, 4.347325, 14.25435], [6.143603, 1.219737, 13.555461], [8.280484, 6.879603, 13.354124], [6.209897, 3.828085, 12.868255], [8.304506, 2.335807, 12.528165], [6.186018, 6.351112, 11.908561], [8.318894, 4.846251, 11.645999], [6.166456, 1.79507, 11.03226], [8.306977, 0.247206, 10.762773], [6.185184, 4.327035, 10.164062], [8.308015, 2.789592, 9.861072], [6.183489, 6.878344, 9.257432], [8.328403, 5.333032, 8.987543], [6.173648, 2.270308, 8.369489], [8.306997, 0.746719, 8.097359], [6.181297, 4.788345, 7.54531], [8.299653, 3.291852, 7.221694], [6.194929, 0.268592, 6.657221], [8.333433, 5.87764, 6.418381], [6.171955, 2.802669, 5.747475], [8.345053, 1.112451, 5.431309]]}, "relaxed_by_dft_angstrom": {"symbols": ["Ru", "Ru", "Ru", "Ru", "Ru", "Ru", "Ru", "Ru", "Ru", "Ru", "Ru", "Ru", "Ru", "Ru", "Ru", "Ru", "Ru", "Ru", "Ru", "Ru", "Ru", "Ru", "Ru", "Ru", "Ru", "Ru", "Ru", "Ru", "Ru", "Ru", "Ru", "Ru", "Ru", "Ru", "Ru", "Ru", "Ru", "Ru", "Ru", "Ru", "Ru", "Ru", "Ru", "Ru", "Ru", "Ru", "Ru", "Ru", "Ru", "Ru", "Ru", "Ru", "Ru", "Ru", "Ru", "Ru", "Ru", "Ru", "Ru", "Ru", "Ru", "Ru", "Ru", "Ru", "Ru", "Se", "Ru", "Ru", "Ru", "Ru", "Ru", "Ru", "Ru", "Ru", "Ru", "Ru", "Ru", "Ru", "Ru", "Ru", "Ru", "Ru", "Ru", "Ru", "Ru", "Ru", "Ru", "Ru"], "cell": [[8.5232, 0.0, 0.0], [0.0, 7.153318, 0.0], [1.70464, 0.0, 19.963102]], "positions": [[2.786605, 2.482193, 15.393168], [4.817589, 0.78978, 15.721489], [2.808022, 4.824555, 16.429791], [4.913348, 3.33066, 16.624885], [2.727528, 0.286277, 17.117077], [4.897908, 5.948837, 17.456319], [2.752224, 2.812404, 18.078681], [4.883654, 1.31112, 18.328652], [2.77482, 5.414269, 18.951826], [4.893635, 3.865547, 19.219825], [2.763194, 0.7875, 19.818735], [3.194673, 6.419012, 0.158096], [1.060717, 3.352587, 0.765713], [3.169601, 1.812499, 1.028439], [1.072424, 5.906838, 1.640905], [3.180291, 4.400867, 1.910316], [1.064701, 1.27013, 2.508426], [3.233633, 6.939848, 2.871288], [1.022204, 3.881071, 3.402636], [3.157273, 2.39532, 3.586641], [1.171006, 6.454657, 4.235379], [3.145805, 4.733899, 4.60889], [1.863939, 6.036119, 14.596475], [4.109786, 4.345173, 14.252208], [1.879208, 1.212693, 13.557322], [4.012199, 6.875159, 13.357966], [1.939096, 3.82436, 12.869577], [4.033353, 2.335242, 12.528588], [1.914335, 6.346694, 11.908697], [4.044992, 4.844669, 11.651917], [1.891192, 1.787924, 11.035214], [4.039672, 0.245409, 10.765158], [1.914692, 4.318659, 10.157661], [4.032232, 2.79496, 9.862063], [1.914177, 6.871696, 9.265539], [4.044324, 5.331719, 9.00452], [1.906877, 2.259322, 8.373296], [4.027734, 0.768249, 8.108111], [1.919153, 4.779655, 7.491691], [4.02168, 3.29885, 7.154797], [1.923096, 0.217809, 6.660158], [4.108228, 5.895555, 6.465426], [1.842777, 2.792186, 5.765349], [4.025312, 1.10918, 5.450591], [7.048929, 2.482945, 15.390914], [9.083791, 0.794912, 15.720412], [7.064882, 4.824075, 16.427675], [9.177317, 3.332508, 16.624411], [6.989767, 0.285982, 17.111522], [9.158603, 5.947522, 17.442993], [7.012563, 2.812148, 18.07229], [9.14502, 1.311683, 18.330546], [7.033714, 5.412068, 18.947079], [9.159332, 3.866729, 19.229353], [7.011991, 0.794458, 19.815615], [7.45246, 6.415787, 0.148398], [5.312702, 3.353812, 0.753186], [7.436576, 1.801085, 1.017296], [5.310048, 5.893975, 1.64758], [7.455247, 4.381816, 1.854229], [5.306549, 1.281477, 2.493426], [7.481338, 6.980675, 2.796125], [5.259332, 3.8747, 3.350498], [7.398905, 2.300548, 3.576163], [5.375407, 6.463636, 4.259686], [7.345042, 4.81813, 4.450886], [6.129687, 6.039104, 14.593898], [8.374505, 4.346274, 14.251984], [6.134825, 1.216188, 13.557878], [8.273503, 6.87831, 13.356141], [6.202771, 3.825838, 12.875379], [8.296299, 2.331578, 12.536756], [6.178904, 6.34834, 11.910006], [8.307634, 4.844721, 11.649491], [6.155522, 1.790711, 11.035766], [8.29931, 0.243448, 10.763695], [6.175122, 4.324561, 10.167944], [8.29643, 2.787549, 9.864567], [6.169193, 6.87524, 9.256729], [8.318573, 5.333578, 8.980261], [6.16293, 2.268768, 8.369558], [8.293516, 0.742935, 8.097677], [6.163917, 4.777045, 7.567739], [8.293165, 3.290048, 7.249501], [6.177686, 0.273904, 6.656634], [8.301197, 5.875416, 6.414592], [6.184144, 2.821488, 5.731272], [8.341619, 1.126475, 5.448342]]}}, {"cell": "clean (11-22) twin boundary", "k_mesh": [5, 5, 2], "energy_eV": -471251.61963105586, "stress_GPa": [[1.8758, 0.0, -0.0], [0.0, 1.0378, 0.0626], [-0.0, 0.0626, -0.0302]], "total_site_moment_bohr_magnetons": 0.0, "start_made_by": "relaxation in the learned potential PET-OMat", "start_angstrom": {"symbols": ["Ru", "Ru", "Ru", "Ru", "Ru", "Ru", "Ru", "Ru", "Ru", "Ru", "Ru", "Ru", "Ru", "Ru", "Ru", "Ru", "Ru", "Ru", "Ru", "Ru", "Ru", "Ru", "Ru", "Ru", "Ru", "Ru", "Ru", "Ru", "Ru", "Ru", "Ru", "Ru", "Ru", "Ru", "Ru", "Ru", "Ru", "Ru", "Ru", "Ru", "Ru", "Ru", "Ru", "Ru", "Ru", "Ru", "Ru", "Ru", "Ru", "Ru", "Ru", "Ru", "Ru", "Ru", "Ru", "Ru", "Ru", "Ru", "Ru", "Ru", "Ru", "Ru", "Ru", "Ru", "Ru", "Ru", "Ru", "Ru", "Ru", "Ru", "Ru", "Ru", "Ru", "Ru", "Ru", "Ru", "Ru", "Ru", "Ru", "Ru"], "cell": [[4.682946, 5.046903, -0.0], [-4.682946, 5.046903, -0.0], [0.0, -1.429956, 23.09771]], "positions": [[1.936356, 5.600171, 18.012226], [-1.932537, 3.076719, 18.012226], [-0.398132, -0.16113, 19.093845], [0.40195, 2.362321, 19.093845], [1.94678, 4.169196, 20.263036], [-1.942961, 1.645745, 20.263036], [-0.384989, 3.447389, 21.38852], [0.388808, 0.923937, 21.38852], [-2.73082, 2.715819, 22.542495], [2.734638, 5.239271, 22.542495], [-0.389347, 8.474634, 0.574299], [0.393165, 5.951182, 0.574299], [1.956483, 2.696162, 1.728274], [-1.952665, 5.219613, 1.728274], [-0.394693, 7.021257, 2.853759], [-4.284434, 4.497806, 2.853759], [-2.739604, 6.30468, 4.02295], [2.743423, 3.781229, 4.02295], [-0.405117, 5.590282, 5.104569], [0.408935, 8.113734, 5.104569], [-0.401537, 6.307587, 16.762403], [0.405355, 3.784136, 16.762403], [1.936608, 5.595296, 15.511534], [2.750156, 3.071845, 15.511534], [-0.398147, 4.881123, 14.43096], [0.401965, 2.357672, 14.43096], [1.9464, 4.161735, 13.259635], [-1.942581, 1.638284, 13.259635], [-0.386938, 3.440941, 12.138965], [0.390757, 5.964393, 12.138965], [1.954535, 2.702609, 10.977829], [2.73223, 5.22606, 10.977829], [-0.395073, 1.981815, 9.85716], [0.398891, 4.505266, 9.85716], [1.943326, 6.30933, 8.685835], [2.743438, 3.785878, 8.685835], [-0.404865, 5.595157, 7.605261], [0.408683, 3.071705, 7.605261], [1.939936, 4.882866, 6.354392], [-1.936118, 7.406317, 6.354392], [-2.74659, 5.600171, 18.012226], [2.750408, 3.076719, 18.012226], [-0.398132, 4.885773, 19.093845], [0.40195, 7.409224, 19.093845], [-2.736166, 4.169196, 20.263036], [-1.942961, 6.692647, 20.263036], [4.297956, 3.447389, 21.38852], [0.388808, 5.97084, 21.38852], [1.952126, 2.715819, 22.542495], [-1.948308, 5.239271, 22.542495], [-0.389347, 3.427731, 0.574299], [0.393165, 0.904279, 0.574299], [1.956483, 7.743064, 1.728274], [2.730281, 5.219613, 1.728274], [-0.394693, 1.974354, 2.853759], [0.398511, 4.497806, 2.853759], [1.943341, 6.30468, 4.02295], [-1.939523, 3.781229, 4.02295], [-0.405117, 0.54338, 5.104569], [0.408935, 3.066831, 5.104569], [-0.401537, 1.260684, 16.762403], [-4.277591, 3.784136, 16.762403], [-2.746338, 5.595296, 15.511534], [-1.93279, 3.071845, 15.511534], [-0.398147, -0.16578, 14.43096], [0.401965, 7.404574, 14.43096], [-2.736546, 4.161735, 13.259635], [-1.942581, 6.685187, 13.259635], [-0.386938, 8.487844, 12.138965], [0.390757, 0.91749, 12.138965], [-2.728411, 2.702609, 10.977829], [-1.950716, 5.22606, 10.977829], [-0.395073, 7.028718, 9.85716], [-4.284054, 4.505266, 9.85716], [-2.73962, 6.30933, 8.685835], [-1.939508, 3.785878, 8.685835], [-0.404865, 0.548254, 7.605261], [0.408683, 8.118608, 7.605261], [-2.743009, 4.882866, 6.354392], [-1.936118, 2.359414, 6.354392]]}, "relaxed_by_dft_angstrom": {"symbols": ["Ru", "Ru", "Ru", "Ru", "Ru", "Ru", "Ru", "Ru", "Ru", "Ru", "Ru", "Ru", "Ru", "Ru", "Ru", "Ru", "Ru", "Ru", "Ru", "Ru", "Ru", "Ru", "Ru", "Ru", "Ru", "Ru", "Ru", "Ru", "Ru", "Ru", "Ru", "Ru", "Ru", "Ru", "Ru", "Ru", "Ru", "Ru", "Ru", "Ru", "Ru", "Ru", "Ru", "Ru", "Ru", "Ru", "Ru", "Ru", "Ru", "Ru", "Ru", "Ru", "Ru", "Ru", "Ru", "Ru", "Ru", "Ru", "Ru", "Ru", "Ru", "Ru", "Ru", "Ru", "Ru", "Ru", "Ru", "Ru", "Ru", "Ru", "Ru", "Ru", "Ru", "Ru", "Ru", "Ru", "Ru", "Ru", "Ru", "Ru"], "cell": [[4.682946, 5.046903, 0.0], [-4.682946, 5.046903, 0.0], [0.0, -1.429956, 23.09771]], "positions": [[1.939258, 5.599033, 18.01309], [-1.93544, 3.075581, 18.01309], [-0.406529, -0.155664, 19.085657], [0.410347, 2.367787, 19.085657], [1.948109, 4.169616, 20.267463], [-1.94429, 1.646165, 20.267463], [-0.388038, 3.449269, 21.385978], [0.391856, 0.925818, 21.385978], [-2.73107, 2.711311, 22.546359], [2.734889, 5.234763, 22.546359], [-0.389597, 8.479142, 0.570435], [0.393416, 5.95569, 0.570435], [1.953435, 2.694281, 1.730817], [-1.949617, 5.217732, 1.730817], [-0.393364, 7.020837, 2.849332], [-4.285763, 4.497385, 2.849332], [-2.748002, 6.299214, 4.031138], [2.75182, 3.775763, 4.031138], [-0.402215, 5.59142, 5.103704], [0.406033, 8.114872, 5.103704], [-0.407131, 6.328487, 16.761617], [0.41095, 3.805036, 16.761617], [1.941139, 5.592477, 15.512982], [2.745625, 3.069026, 15.512982], [-0.407214, 4.881771, 14.439165], [0.411032, 2.35832, 14.439165], [1.949992, 4.158378, 13.253565], [-1.946174, 1.634926, 13.253565], [-0.389799, 3.446224, 12.144681], [0.393618, 5.969675, 12.144681], [1.951674, 2.697327, 10.972114], [2.735091, 5.220778, 10.972114], [-0.391481, 1.985172, 9.86323], [0.395299, 4.508624, 9.86323], [1.934259, 6.308682, 8.67763], [2.752505, 3.78523, 8.67763], [-0.400334, 5.597976, 7.603812], [0.404152, 3.074524, 7.603812], [1.934342, 4.861966, 6.355178], [-1.930523, 7.385417, 6.355178], [-2.743688, 5.599033, 18.01309], [2.747506, 3.075581, 18.01309], [-0.406529, 4.891239, 19.085657], [0.410347, 7.41469, 19.085657], [-2.734837, 4.169616, 20.267463], [-1.94429, 6.693068, 20.267463], [4.294908, 3.449269, 21.385978], [0.391856, 5.972721, 21.385978], [1.951876, 2.711311, 22.546359], [-1.948057, 5.234763, 22.546359], [-0.389597, 3.432239, 0.570435], [0.393416, 0.908787, 0.570435], [1.953435, 7.741184, 1.730817], [2.733329, 5.217732, 1.730817], [-0.393364, 1.973934, 2.849332], [0.397183, 4.497385, 2.849332], [1.934944, 6.299214, 4.031138], [-1.931126, 3.775763, 4.031138], [-0.402215, 0.544517, 5.103704], [0.406033, 3.067969, 5.103704], [-0.407131, 1.281584, 16.761617], [-4.271996, 3.805036, 16.761617], [-2.741807, 5.592477, 15.512982], [-1.937321, 3.069026, 15.512982], [-0.407214, -0.165132, 14.439165], [0.411032, 7.405223, 14.439165], [-2.732954, 4.158378, 13.253565], [-1.946174, 6.681829, 13.253565], [-0.389799, 8.493127, 12.144681], [0.393618, 0.922772, 12.144681], [-2.731272, 2.697327, 10.972114], [-1.947855, 5.220778, 10.972114], [-0.391481, 7.032075, 9.86323], [-4.287647, 4.508624, 9.86323], [-2.748687, 6.308682, 8.67763], [-1.930441, 3.78523, 8.67763], [-0.400334, 0.551073, 7.603812], [0.404152, 8.121427, 7.603812], [-2.748604, 4.861966, 6.355178], [-1.930523, 2.338514, 6.355178]]}}, {"cell": "(11-22) twin boundary with one Se", "site": "in place of one Ru, 0.1 Å from site 1, with like sites only 2.50 Å apart, 11 neighbours at 2.50–2.89 Å and the next at 3.58", "energy_from_the_grain_eV": -0.732, "k_mesh": [5, 5, 2], "energy_eV": -470837.89191765385, "stress_GPa": [[1.2106, 0.103, -0.2293], [0.103, 0.2498, -0.0043], [-0.2293, -0.0043, -0.5673]], "total_site_moment_bohr_magnetons": 0.0, "start_made_by": "relaxation in the learned potential PET-OMat", "start_angstrom": {"symbols": ["Ru", "Ru", "Ru", "Ru", "Ru", "Ru", "Ru", "Ru", "Ru", "Ru", "Ru", "Ru", "Ru", "Ru", "Ru", "Ru", "Ru", "Ru", "Ru", "Ru", "Ru", "Ru", "Ru", "Ru", "Ru", "Ru", "Ru", "Ru", "Ru", "Ru", "Ru", "Ru", "Ru", "Ru", "Ru", "Ru", "Ru", "Ru", "Ru", "Ru", "Ru", "Ru", "Ru", "Ru", "Ru", "Ru", "Ru", "Ru", "Ru", "Ru", "Ru", "Ru", "Ru", "Ru", "Ru", "Ru", "Ru", "Ru", "Ru", "Ru", "Ru", "Ru", "Ru", "Ru", "Ru", "Ru", "Ru", "Ru", "Ru", "Ru", "Ru", "Ru", "Ru", "Ru", "Ru", "Ru", "Se", "Ru", "Ru", "Ru"], "cell": [[4.682946, 5.046903, 0.0], [-4.682946, 5.046903, 0.0], [0.0, -1.429956, 23.09771]], "positions": [[1.94219, 5.599143, 18.019846], [-1.93188, 3.075922, 18.019159], [-0.404248, -0.155467, 19.092045], [0.412674, 2.367168, 19.090783], [1.948617, 4.168439, 20.272315], [-1.943763, 1.645381, 20.272167], [-0.388885, 3.447969, 21.389324], [0.390705, 0.92384, 21.391221], [-2.732255, 2.709128, 22.549834], [2.732249, 5.231699, 22.549226], [-0.392092, 8.475964, 0.574733], [0.389379, 5.951494, 0.573832], [1.951583, 2.690524, 1.731212], [-1.954638, 5.214987, 1.731688], [-0.396715, 7.014375, 2.852951], [-4.2943, 4.492245, 2.861269], [-2.751843, 6.295319, 4.034726], [2.747564, 3.768249, 4.031091], [-0.411568, 5.585549, 5.097351], [0.41308, 8.108204, 5.106834], [-0.401377, 6.33108, 16.768893], [0.416373, 3.806003, 16.76785], [1.949198, 5.594351, 15.520908], [2.753432, 3.072493, 15.52024], [-0.399845, 4.886731, 14.447336], [0.418526, 2.36309, 14.4487], [1.960105, 4.162782, 13.260844], [-1.936934, 1.63602, 13.263743], [-0.373526, 3.446741, 12.145682], [0.403261, 5.974092, 12.153786], [1.965655, 2.701764, 10.974292], [2.748395, 5.228672, 10.972363], [-0.390566, 2.030561, 9.926664], [0.413441, 4.523443, 9.876248], [1.924968, 6.329066, 8.69111], [2.762098, 3.784929, 8.666004], [-0.392423, 5.605934, 7.610542], [0.40495, 3.108396, 7.608918], [1.879994, 4.843695, 6.299377], [-1.926555, 7.388617, 6.357424], [-2.740931, 5.599158, 18.019669], [2.751145, 3.076054, 18.018867], [-0.404227, 4.891404, 19.092053], [0.412369, 7.413936, 19.090852], [-2.734488, 4.168381, 20.272361], [-1.943833, 6.692013, 20.272162], [4.293969, 3.447388, 21.390596], [0.391289, 5.971215, 21.390616], [1.949546, 2.708356, 22.549248], [-1.949736, 5.232817, 22.548851], [-0.393664, 3.426782, 0.574548], [0.390449, 0.905503, 0.574695], [1.94713, 7.74166, 1.730358], [2.728411, 5.214178, 1.729484], [-0.397246, 1.959242, 2.857992], [0.392936, 4.487386, 2.846282], [1.936901, 6.28643, 4.030498], [-1.93678, 3.768928, 4.012775], [-0.408059, 0.529403, 5.134078], [0.387478, 3.060438, 5.1037], [-0.401701, 1.283159, 16.769574], [-4.266214, 3.806623, 16.768194], [-2.732723, 5.596756, 15.520148], [-1.92852, 3.072025, 15.52013], [-0.397379, -0.161868, 14.446396], [0.419979, 7.407732, 14.449157], [-2.720356, 4.162008, 13.265573], [-1.935604, 6.689092, 13.256133], [-0.380246, 8.499698, 12.157237], [0.40891, 0.922445, 12.16376], [-2.723105, 2.702136, 10.983782], [-1.933813, 5.222936, 10.985099], [-0.38664, 7.0409, 9.853699], [-4.270131, 4.497286, 9.8848], [-2.692239, 6.328307, 8.697117], [-1.921166, 3.797757, 8.677506], [-0.386469, 0.635266, 7.637777], [0.44421, 8.09983, 7.617396], [-2.701618, 4.862643, 6.321462], [-1.955962, 2.350162, 6.326405]]}, "relaxed_by_dft_angstrom": {"symbols": ["Ru", "Ru", "Ru", "Ru", "Ru", "Ru", "Ru", "Ru", "Ru", "Ru", "Ru", "Ru", "Ru", "Ru", "Ru", "Ru", "Ru", "Ru", "Ru", "Ru", "Ru", "Ru", "Ru", "Ru", "Ru", "Ru", "Ru", "Ru", "Ru", "Ru", "Ru", "Ru", "Ru", "Ru", "Ru", "Ru", "Ru", "Ru", "Ru", "Ru", "Ru", "Ru", "Ru", "Ru", "Ru", "Ru", "Ru", "Ru", "Ru", "Ru", "Ru", "Ru", "Ru", "Ru", "Ru", "Ru", "Ru", "Ru", "Ru", "Ru", "Ru", "Ru", "Ru", "Ru", "Ru", "Ru", "Ru", "Ru", "Ru", "Ru", "Ru", "Ru", "Ru", "Ru", "Ru", "Ru", "Se", "Ru", "Ru", "Ru"], "cell": [[4.682946, 5.046903, 0.0], [-4.682946, 5.046903, 0.0], [0.0, -1.429956, 23.09771]], "positions": [[1.944113, 5.597102, 18.018084], [-1.932544, 3.07445, 18.020608], [-0.404832, -0.157159, 19.091901], [0.412468, 2.366701, 19.091371], [1.950025, 4.167694, 20.271665], [-1.945696, 1.644539, 20.271716], [-0.388349, 3.447669, 21.387155], [0.390664, 0.923949, 21.391822], [-2.732704, 2.709392, 22.549971], [2.732682, 5.230025, 22.547574], [-0.391452, 8.476176, 0.572625], [0.388779, 5.952736, 0.574266], [1.953295, 2.690589, 1.727034], [-1.954825, 5.214779, 1.727196], [-0.400574, 7.016017, 2.852465], [-4.294881, 4.497283, 2.866898], [-2.741327, 6.302265, 4.026009], [2.743282, 3.768009, 4.019364], [-0.414934, 5.578803, 5.094476], [0.413521, 8.105425, 5.106242], [-0.400568, 6.331284, 16.76781], [0.413347, 3.806872, 16.769963], [1.948316, 5.594209, 15.522884], [2.752492, 3.072059, 15.519171], [-0.400748, 4.883908, 14.450501], [0.417674, 2.36223, 14.449265], [1.95708, 4.157192, 13.264917], [-1.936045, 1.630884, 13.267929], [-0.372102, 3.448118, 12.137175], [0.40163, 5.972242, 12.155366], [1.965876, 2.697484, 10.97991], [2.745872, 5.231637, 10.981825], [-0.39769, 2.024096, 9.933523], [0.415532, 4.525529, 9.878928], [1.939626, 6.318698, 8.697979], [2.764488, 3.776942, 8.668517], [-0.390834, 5.602614, 7.605676], [0.405699, 3.112035, 7.606826], [1.892174, 4.854859, 6.29374], [-1.919078, 7.397898, 6.357137], [-2.740703, 5.597629, 18.018498], [2.750118, 3.074364, 18.018121], [-0.404732, 4.889477, 19.093341], [0.412157, 7.41209, 19.090622], [-2.734003, 4.168949, 20.272371], [-1.945105, 6.690344, 20.271221], [4.295221, 3.447087, 21.390623], [0.39209, 5.970523, 21.390686], [1.948201, 2.708687, 22.548066], [-1.949155, 5.232553, 22.547057], [-0.393405, 3.425024, 0.57217], [0.391135, 0.905431, 0.576618], [1.946885, 7.741834, 1.726723], [2.728307, 5.213694, 1.729969], [-0.399648, 1.958264, 2.855054], [0.392057, 4.487293, 2.847297], [1.934366, 6.291967, 4.028235], [-1.937783, 3.769527, 4.007216], [-0.424305, 0.529092, 5.133251], [0.385206, 3.059231, 5.102919], [-0.400913, 1.283054, 16.768667], [-4.26778, 3.805556, 16.771892], [-2.73461, 5.594956, 15.520371], [-1.929694, 3.073529, 15.520718], [-0.399017, -0.157214, 14.446613], [0.418577, 7.408627, 14.452365], [-2.720228, 4.161129, 13.264607], [-1.936615, 6.690969, 13.257249], [-0.383644, 8.494752, 12.161191], [0.408273, 0.917391, 12.169964], [-2.723111, 2.697855, 10.991819], [-1.933787, 5.222165, 10.985546], [-0.384338, 7.037527, 9.8484], [-4.276559, 4.497286, 9.886944], [-2.685898, 6.337145, 8.697315], [-1.926641, 3.798693, 8.677203], [-0.360248, 0.636347, 7.628363], [0.454978, 8.092785, 7.630556], [-2.711466, 4.879766, 6.312829], [-1.966736, 2.371545, 6.333409]]}}, {"cell": "(11-22) twin boundary with one Se", "site": "in place of one Ru, 0.2 Å from site 3, with like sites only 2.65 Å apart, 12 neighbours at 2.56–2.94 Å and the next at 3.62", "energy_from_the_grain_eV": -0.53, "k_mesh": [5, 5, 2], "energy_eV": -470837.68846124195, "stress_GPa": [[0.9163, -0.1435, 0.0104], [-0.1435, 0.1771, 0.0583], [0.0104, 0.0583, -0.7297]], "total_site_moment_bohr_magnetons": 0.0, "start_made_by": "relaxation in the learned potential PET-OMat", "start_angstrom": {"symbols": ["Ru", "Ru", "Ru", "Ru", "Ru", "Ru", "Ru", "Ru", "Ru", "Ru", "Ru", "Ru", "Ru", "Ru", "Ru", "Ru", "Ru", "Ru", "Ru", "Ru", "Ru", "Ru", "Ru", "Ru", "Ru", "Ru", "Ru", "Ru", "Ru", "Ru", "Ru", "Ru", "Ru", "Ru", "Ru", "Ru", "Ru", "Ru", "Ru", "Ru", "Ru", "Ru", "Ru", "Ru", "Ru", "Ru", "Ru", "Ru", "Ru", "Ru", "Ru", "Ru", "Ru", "Ru", "Ru", "Ru", "Ru", "Ru", "Ru", "Ru", "Ru", "Se", "Ru", "Ru", "Ru", "Ru", "Ru", "Ru", "Ru", "Ru", "Ru", "Ru", "Ru", "Ru", "Ru", "Ru", "Ru", "Ru", "Ru", "Ru"], "cell": [[4.682946, 5.046903, 0.0], [-4.682946, 5.046903, 0.0], [0.0, -1.429956, 23.09771]], "positions": [[1.950459, 5.592274, 18.025331], [-1.894614, 3.074215, 18.049848], [-0.412852, -0.135048, 19.108762], [0.418153, 2.372705, 19.087985], [1.947678, 4.175931, 20.289729], [-1.940485, 1.650414, 20.283895], [-0.385334, 3.457174, 21.402088], [0.394049, 0.932875, 21.401067], [-2.727487, 2.719369, 22.561405], [2.735582, 5.241236, 22.564061], [-0.386785, 8.485119, 0.581636], [0.396978, 5.962365, 0.581345], [1.955816, 2.699542, 1.74126], [-1.947261, 5.223902, 1.741164], [-0.391043, 7.026205, 2.857064], [-4.283474, 4.502567, 2.857444], [-2.745856, 6.304151, 4.037764], [2.754237, 3.780696, 4.038175], [-0.398852, 5.596211, 5.108776], [0.407682, 8.119377, 5.108875], [-0.414535, 6.320688, 16.766035], [0.399024, 3.809399, 16.765659], [1.9529, 5.583062, 15.512466], [2.678882, 3.054585, 15.507286], [-0.397891, 4.891515, 14.433809], [0.418296, 2.35768, 14.446078], [1.949762, 4.160728, 13.241641], [-1.942885, 1.634452, 13.247301], [-0.387124, 3.450082, 12.1387], [0.393834, 5.977687, 12.148164], [1.953202, 2.69675, 10.972597], [2.735918, 5.223762, 10.964814], [-0.388712, 1.988908, 9.8617], [0.398613, 4.511211, 9.862453], [1.936331, 6.31141, 8.677303], [2.754197, 3.787516, 8.677681], [-0.397623, 5.600966, 7.606585], [0.406739, 3.077183, 7.605178], [1.937042, 4.86532, 6.35815], [-1.92821, 7.387879, 6.358648], [-2.733018, 5.621072, 18.039435], [2.684425, 3.065336, 18.028785], [-0.397407, 4.90499, 19.100343], [0.417099, 7.400598, 19.136102], [-2.728987, 4.173709, 20.275012], [-1.940875, 6.700163, 20.282984], [4.294036, 3.460556, 21.405559], [0.392007, 5.985664, 21.391417], [1.953636, 2.713802, 22.55583], [-1.946495, 5.240216, 22.558025], [-0.387066, 3.439269, 0.581885], [0.39569, 0.915419, 0.580654], [1.955409, 7.746989, 1.741293], [2.734503, 5.222788, 1.740593], [-0.391312, 1.978887, 2.857558], [0.399391, 4.501885, 2.857549], [1.937075, 6.303949, 4.038032], [-1.928976, 3.780965, 4.038421], [-0.399106, 0.549171, 5.108413], [0.407636, 3.072456, 5.10887], [-0.402908, 1.301732, 16.767773], [-4.127961, 3.637263, 16.754683], [-2.730023, 5.612084, 15.497924], [-1.896772, 3.064303, 15.486731], [-0.413222, -0.151581, 14.429458], [0.417557, 7.38565, 14.396511], [-2.726918, 4.158797, 13.255612], [-1.942361, 6.684379, 13.246875], [-0.390435, 8.500951, 12.135193], [0.395464, 0.925474, 12.140547], [-2.727606, 2.702403, 10.967129], [-1.946112, 5.222462, 10.970667], [-0.388703, 7.035016, 9.86164], [-4.285677, 4.511154, 9.863158], [-2.746295, 6.311023, 8.677446], [-1.927607, 3.788242, 8.677184], [-0.397771, 0.553866, 7.606095], [0.406666, 8.124498, 7.60519], [-2.746051, 4.865425, 6.358642], [-1.928391, 2.341047, 6.358418]]}, "relaxed_by_dft_angstrom": {"symbols": ["Ru", "Ru", "Ru", "Ru", "Ru", "Ru", "Ru", "Ru", "Ru", "Ru", "Ru", "Ru", "Ru", "Ru", "Ru", "Ru", "Ru", "Ru", "Ru", "Ru", "Ru", "Ru", "Ru", "Ru", "Ru", "Ru", "Ru", "Ru", "Ru", "Ru", "Ru", "Ru", "Ru", "Ru", "Ru", "Ru", "Ru", "Ru", "Ru", "Ru", "Ru", "Ru", "Ru", "Ru", "Ru", "Ru", "Ru", "Ru", "Ru", "Ru", "Ru", "Ru", "Ru", "Ru", "Ru", "Ru", "Ru", "Ru", "Ru", "Ru", "Ru", "Se", "Ru", "Ru", "Ru", "Ru", "Ru", "Ru", "Ru", "Ru", "Ru", "Ru", "Ru", "Ru", "Ru", "Ru", "Ru", "Ru", "Ru", "Ru"], "cell": [[4.682946, 5.046903, 0.0], [-4.682946, 5.046903, 0.0], [0.0, -1.429956, 23.09771]], "positions": [[1.946375, 5.595437, 18.014377], [-1.892884, 3.072063, 18.05348], [-0.408768, -0.144863, 19.08764], [0.416246, 2.363702, 19.082766], [1.952512, 4.173202, 20.280269], [-1.94471, 1.645952, 20.280335], [-0.386661, 3.453886, 21.399809], [0.392026, 0.928901, 21.398149], [-2.726835, 2.72341, 22.560595], [2.736464, 5.240428, 22.557286], [-0.38628, 8.483282, 0.582466], [0.395843, 5.960549, 0.582731], [1.956004, 2.697679, 1.737789], [-1.947002, 5.223679, 1.739903], [-0.390001, 7.026218, 2.857563], [-4.284167, 4.501959, 2.856507], [-2.74603, 6.299511, 4.034799], [2.751895, 3.778653, 4.036345], [-0.400378, 5.593912, 5.112316], [0.407258, 8.11772, 5.109363], [-0.392489, 6.347971, 16.767278], [0.375306, 3.822275, 16.766482], [1.949029, 5.587425, 15.520366], [2.671514, 3.067551, 15.515449], [-0.398987, 4.885689, 14.425454], [0.416069, 2.35392, 14.452088], [1.953386, 4.159947, 13.249739], [-1.944848, 1.632371, 13.249277], [-0.389215, 3.448833, 12.140856], [0.396787, 5.974347, 12.153059], [1.950326, 2.69633, 10.975665], [2.7352, 5.226231, 10.970544], [-0.391471, 1.98861, 9.860338], [0.39751, 4.513059, 9.863074], [1.935567, 6.308615, 8.679992], [2.75477, 3.789778, 8.679648], [-0.399471, 5.599729, 7.606354], [0.404803, 3.076043, 7.60652], [1.937267, 4.863815, 6.359795], [-1.929919, 7.388606, 6.359473], [-2.714293, 5.619846, 18.04423], [2.672278, 3.076065, 18.019666], [-0.396951, 4.896593, 19.109394], [0.410242, 7.390548, 19.144115], [-2.730878, 4.169713, 20.275934], [-1.943286, 6.701373, 20.283542], [4.297209, 3.45877, 21.409266], [0.39411, 5.980057, 21.386039], [1.950157, 2.712358, 22.552929], [-1.947265, 5.24579, 22.555318], [-0.388827, 3.436864, 0.583591], [0.396542, 0.908803, 0.579384], [1.955456, 7.742902, 1.737721], [2.735292, 5.222539, 1.740196], [-0.390817, 1.977602, 2.856275], [0.398251, 4.498891, 2.857994], [1.936279, 6.304039, 4.036543], [-1.928527, 3.780522, 4.039093], [-0.400596, 0.548289, 5.10855], [0.408572, 3.069761, 5.108561], [-0.398822, 1.311994, 16.76719], [-4.099032, 3.667215, 16.770473], [-2.713951, 5.611315, 15.490477], [-1.895595, 3.06328, 15.481722], [-0.410367, -0.155294, 14.44972], [0.412201, 7.379794, 14.388684], [-2.728403, 4.156523, 13.254378], [-1.94486, 6.688819, 13.24634], [-0.389406, 8.500364, 12.12965], [0.392945, 0.92403, 12.141769], [-2.727737, 2.710244, 10.96695], [-1.946626, 5.231893, 10.973037], [-0.388033, 7.036171, 9.861488], [-4.285595, 4.509084, 9.863908], [-2.746624, 6.311045, 8.680368], [-1.928978, 3.787993, 8.6785], [-0.398616, 0.551964, 7.604362], [0.406305, 8.123294, 7.607018], [-2.746101, 4.864972, 6.358609], [-1.930805, 2.341688, 6.354634]]}}, {"cell": "clean Σ7(0001) twist boundary", "k_mesh": [5, 5, 1], "energy_eV": -494812.4085025816, "stress_GPa": [[0.6578, 0.0154, 0.0758], [0.0154, 0.58, 0.4806], [0.0758, 0.4806, -0.583]], "total_site_moment_bohr_magnetons": 0.0, "start_made_by": "relaxation in the learned potential PET-OMat", "start_angstrom": {"symbols": ["Ru", "Ru", "Ru", "Ru", "Ru", "Ru", "Ru", "Ru", "Ru", "Ru", "Ru", "Ru", "Ru", "Ru", "Ru", "Ru", "Ru", "Ru", "Ru", "Ru", "Ru", "Ru", "Ru", "Ru", "Ru", "Ru", "Ru", "Ru", "Ru", "Ru", "Ru", "Ru", "Ru", "Ru", "Ru", "Ru", "Ru", "Ru", "Ru", "Ru", "Ru", "Ru", "Ru", "Ru", "Ru", "Ru", "Ru", "Ru", "Ru", "Ru", "Ru", "Ru", "Ru", "Ru", "Ru", "Ru", "Ru", "Ru", "Ru", "Ru", "Ru", "Ru", "Ru", "Ru", "Ru", "Ru", "Ru", "Ru", "Ru", "Ru", "Ru", "Ru", "Ru", "Ru", "Ru", "Ru", "Ru", "Ru", "Ru", "Ru", "Ru", "Ru", "Ru", "Ru"], "cell": [[6.75925, 2.341473, 0.0], [1.35185, 7.024419, 0.0], [0.225308, 2.809767, 25.827049]], "positions": [[0.902868, 3.211576, 22.634739], [6.273424, 4.771866, 20.570507], [2.272997, 5.568204, 22.641307], [0.995891, 4.755861, 20.528429], [3.634771, 7.895809, 22.659712], [2.262351, 7.191777, 20.583], [4.953037, 10.230827, 22.644286], [3.587868, 9.466134, 20.482817], [4.951775, 5.563034, 22.679891], [3.578474, 4.743721, 20.551294], [6.321469, 7.865378, 22.657082], [4.992962, 7.099325, 20.512741], [7.659033, 10.244788, 22.645814], [6.302421, 9.418321, 20.603267], [0.686711, 0.401295, 1.081702], [7.665914, 11.79725, 24.779835], [2.037118, 2.747386, 1.080806], [0.915997, 4.772589, 24.774962], [3.38613, 5.085299, 1.077103], [2.259016, 7.119687, 24.779676], [4.741876, 7.427949, 1.081066], [3.609691, 9.457248, 24.762253], [4.742724, 2.742212, 1.099537], [3.611227, 4.769961, 24.778631], [6.094287, 5.078427, 1.082655], [4.96678, 7.113478, 24.78574], [7.437415, 7.425723, 1.085965], [6.316775, 9.451075, 24.780367], [2.073836, 7.429092, 5.292091], [7.447708, 8.988986, 3.225661], [2.058842, 2.777042, 5.256673], [0.695641, 1.953935, 3.215358], [3.355308, 5.101786, 5.345286], [2.030174, 4.332796, 3.208727], [4.771797, 7.448068, 5.310386], [3.399852, 6.637977, 3.18046], [4.764372, 2.740607, 5.386003], [3.401707, 1.964692, 3.215275], [6.095573, 5.000514, 5.281654], [4.718445, 4.304192, 3.206577], [7.356886, 7.44464, 5.325313], [6.078654, 6.628881, 3.219114], [1.527866, 5.028132, 16.110754], [6.664718, 7.181141, 18.223745], [4.035603, 4.066397, 16.116173], [2.498455, 3.848061, 18.25843], [7.931295, 10.066205, 16.132493], [6.378504, 9.893301, 18.171444], [3.668701, 6.715937, 16.137154], [2.118374, 6.446765, 18.192878], [6.184978, 5.710265, 16.138042], [4.672639, 5.524188, 18.300774], [3.288831, 9.412189, 16.096887], [0.430285, 2.116533, 18.216664], [5.777623, 8.407314, 16.131516], [4.251338, 8.155354, 18.227038], [1.547048, 5.052375, 11.862162], [6.749485, 7.171768, 13.999498], [4.0543, 4.053639, 11.860983], [2.508498, 3.827598, 13.985798], [7.913766, 10.072383, 11.869683], [6.371462, 9.851587, 13.999765], [3.662779, 6.722991, 11.852136], [2.12053, 6.497933, 13.99763], [6.176185, 5.726581, 11.863688], [4.634583, 5.501326, 14.008517], [1.924368, 2.37216, 11.861516], [0.383234, 2.151433, 13.992624], [5.788143, 8.395804, 11.874574], [4.242523, 8.169536, 14.001038], [1.635983, 5.043784, 7.643166], [6.769664, 7.19568, 9.746989], [4.04586, 4.058929, 7.639888], [2.518893, 3.815795, 9.731402], [7.87046, 10.105978, 7.635613], [5.010824, 2.811502, 9.765272], [3.630803, 6.701983, 7.554616], [2.112703, 6.516207, 9.725546], [6.170389, 5.782035, 7.66414], [4.627182, 5.50647, 9.725727], [1.912656, 2.330351, 7.690208], [0.361871, 2.15711, 9.729363], [5.796156, 8.373907, 7.608014], [4.259148, 8.157594, 9.742872]]}, "relaxed_by_dft_angstrom": {"symbols": ["Ru", "Ru", "Ru", "Ru", "Ru", "Ru", "Ru", "Ru", "Ru", "Ru", "Ru", "Ru", "Ru", "Ru", "Ru", "Ru", "Ru", "Ru", "Ru", "Ru", "Ru", "Ru", "Ru", "Ru", "Ru", "Ru", "Ru", "Ru", "Ru", "Ru", "Ru", "Ru", "Ru", "Ru", "Ru", "Ru", "Ru", "Ru", "Ru", "Ru", "Ru", "Ru", "Ru", "Ru", "Ru", "Ru", "Ru", "Ru", "Ru", "Ru", "Ru", "Ru", "Ru", "Ru", "Ru", "Ru", "Ru", "Ru", "Ru", "Ru", "Ru", "Ru", "Ru", "Ru", "Ru", "Ru", "Ru", "Ru", "Ru", "Ru", "Ru", "Ru", "Ru", "Ru", "Ru", "Ru", "Ru", "Ru", "Ru", "Ru", "Ru", "Ru", "Ru", "Ru"], "cell": [[6.75925, 2.341473, 0.0], [1.35185, 7.024419, 0.0], [0.225308, 2.809767, 25.827049]], "positions": [[0.908792, 3.205476, 22.630252], [6.289533, 4.764894, 20.567296], [2.272858, 5.557547, 22.635755], [0.986373, 4.737231, 20.539075], [3.629604, 7.889319, 22.662644], [2.272736, 7.161603, 20.574546], [4.957556, 10.221301, 22.638516], [3.597254, 9.46409, 20.501941], [4.958827, 5.553173, 22.67764], [3.583399, 4.739599, 20.54551], [6.322589, 7.866634, 22.65319], [4.987436, 7.086538, 20.51908], [7.662405, 10.235023, 22.640287], [6.300674, 9.409823, 20.586335], [0.688528, 0.401273, 1.095444], [7.66629, 11.79822, 24.766783], [2.039298, 2.750667, 1.087625], [0.918363, 4.769259, 24.771678], [3.388663, 5.08893, 1.098839], [2.262864, 7.117142, 24.771539], [4.740085, 7.43395, 1.097937], [3.609862, 9.453592, 24.751876], [4.745325, 2.746498, 1.110454], [3.615456, 4.765013, 24.762643], [6.093595, 5.081548, 1.091955], [4.967098, 7.110065, 24.763826], [7.437149, 7.429977, 1.088748], [6.317033, 9.448626, 24.774463], [2.062757, 7.436791, 5.297872], [7.445714, 8.995305, 3.231039], [2.064392, 2.788939, 5.275507], [0.695929, 1.963811, 3.220875], [3.366294, 5.114991, 5.339251], [2.032436, 4.332841, 3.21257], [4.76922, 7.453279, 5.315918], [3.395908, 6.647746, 3.182224], [4.759841, 2.743291, 5.36512], [3.399234, 1.97564, 3.221279], [6.088373, 5.031912, 5.288662], [4.727035, 4.310366, 3.203161], [7.369325, 7.462649, 5.316503], [6.082201, 6.64078, 3.224191], [1.530126, 5.043136, 16.115482], [6.673588, 7.184978, 18.225622], [4.039669, 4.070057, 16.118487], [2.489797, 3.851593, 18.252466], [7.925754, 10.073951, 16.134712], [6.375124, 9.906801, 18.189666], [3.66809, 6.725406, 16.140739], [2.125283, 6.468551, 18.201953], [6.18271, 5.722132, 16.143165], [4.661313, 5.544233, 18.273199], [3.285354, 9.416169, 16.100107], [0.416734, 2.141605, 18.21412], [5.780229, 8.416187, 16.133762], [4.257736, 8.169572, 18.232619], [1.549224, 5.049625, 11.85374], [6.744457, 7.173854, 14.006943], [4.054473, 4.050647, 11.844917], [2.507241, 3.82872, 14.003605], [7.910844, 10.067573, 11.860994], [6.368734, 9.854477, 14.011397], [3.661501, 6.720672, 11.840802], [2.120823, 6.497823, 14.005657], [6.172593, 5.725614, 11.855891], [4.633011, 5.502563, 14.019895], [1.923936, 2.368489, 11.849815], [0.383732, 2.155296, 13.99988], [5.786143, 8.393932, 11.855855], [4.23963, 8.171379, 14.016644], [1.622238, 5.03875, 7.640122], [6.764555, 7.179211, 9.741753], [4.036976, 4.044691, 7.632622], [2.513121, 3.805672, 9.728886], [7.878681, 10.081303, 7.640669], [5.010843, 2.807336, 9.762901], [3.637635, 6.68282, 7.584277], [2.112224, 6.502581, 9.719521], [6.159208, 5.759993, 7.656279], [4.624528, 5.495915, 9.721134], [1.912095, 2.314523, 7.671173], [0.364678, 2.149043, 9.725783], [5.803502, 8.370088, 7.613211], [4.252063, 8.153317, 9.739669]]}}, {"cell": "Σ7(0001) twist boundary with one Se", "site": "in place of one Ru, with the grains slid, 10 neighbours at 2.52–2.83 Å and the next at 3.61", "energy_from_the_grain_eV": -1.387, "k_mesh": [5, 5, 1], "energy_eV": -494399.3360802951, "stress_GPa": [[-0.3671, 0.0097, 0.0004], [0.0097, -0.3737, -0.0979], [0.0004, -0.0979, -1.0767]], "total_site_moment_bohr_magnetons": 0.0, "start_made_by": "relaxation in the learned potential PET-OMat", "start_angstrom": {"symbols": ["Ru", "Ru", "Ru", "Ru", "Ru", "Ru", "Ru", "Ru", "Ru", "Ru", "Ru", "Ru", "Ru", "Ru", "Ru", "Ru", "Ru", "Ru", "Ru", "Ru", "Ru", "Ru", "Ru", "Ru", "Ru", "Ru", "Ru", "Ru", "Ru", "Ru", "Ru", "Ru", "Ru", "Ru", "Ru", "Ru", "Ru", "Ru", "Ru", "Ru", "Ru", "Ru", "Ru", "Ru", "Ru", "Ru", "Ru", "Ru", "Ru", "Se", "Ru", "Ru", "Ru", "Ru", "Ru", "Ru", "Ru", "Ru", "Ru", "Ru", "Ru", "Ru", "Ru", "Ru", "Ru", "Ru", "Ru", "Ru", "Ru", "Ru", "Ru", "Ru", "Ru", "Ru", "Ru", "Ru", "Ru", "Ru", "Ru", "Ru", "Ru", "Ru", "Ru", "Ru"], "cell": [[6.75925, 2.341473, 0.0], [1.35185, 7.024419, 0.0], [0.225308, 2.809767, 25.827049]], "positions": [[0.81755, 2.862309, 22.674678], [6.197843, 4.383568, 20.542229], [2.193051, 5.183212, 22.647099], [0.882085, 4.370982, 20.549884], [3.530687, 7.553441, 22.658876], [2.192449, 6.732298, 20.612459], [4.892795, 9.880684, 22.651233], [3.525212, 9.131944, 20.597207], [4.907605, 5.21456, 22.665184], [3.591201, 4.415784, 20.552646], [6.254104, 7.534023, 22.666717], [4.877582, 6.837552, 20.561841], [7.583415, 9.876279, 22.648857], [6.21516, 9.075965, 20.532332], [0.613078, 0.048868, 1.119879], [7.590208, 11.445993, 24.777738], [1.965153, 2.391248, 1.09687], [0.841176, 4.420177, 24.78741], [3.308479, 4.742106, 1.113615], [2.187799, 6.762551, 24.785164], [4.664765, 7.084966, 1.103261], [3.533349, 9.106373, 24.771939], [4.667083, 2.402239, 1.104423], [3.5452, 4.422256, 24.765347], [6.015548, 4.736369, 1.094377], [4.88556, 6.767982, 24.767352], [7.365286, 7.082922, 1.097053], [6.241017, 9.102955, 24.768865], [1.974172, 7.040429, 5.401136], [7.371117, 8.647449, 3.236668], [1.960852, 2.358625, 5.279354], [0.589444, 1.609942, 3.218523], [3.234449, 4.771912, 5.304425], [1.947508, 3.949189, 3.227369], [4.721016, 7.098434, 5.323817], [3.321651, 6.314052, 3.230538], [4.683825, 2.444856, 5.27217], [3.329594, 1.61881, 3.231495], [5.99547, 4.73708, 5.353999], [4.66706, 3.985476, 3.204139], [7.386766, 7.097477, 5.307296], [6.020647, 6.291764, 3.19652], [1.601355, 5.383424, 16.1182], [6.736834, 7.474446, 18.26945], [4.113199, 4.39618, 16.118758], [2.548664, 4.104715, 18.238192], [7.966474, 10.459565, 16.106469], [6.381302, 10.26234, 18.279977], [3.786808, 7.080284, 16.115812], [2.20733, 6.89375, 18.09194], [6.255291, 6.077852, 16.125838], [4.798415, 5.778871, 18.230704], [3.368012, 9.729069, 16.126963], [0.473867, 2.650244, 18.281549], [5.884541, 8.773909, 16.115085], [4.411342, 8.555525, 18.262133], [1.626454, 5.400601, 11.868888], [6.827936, 7.520893, 14.00497], [4.136217, 4.395292, 11.847328], [2.582155, 4.170897, 14.011006], [7.99101, 10.418788, 11.861047], [6.443325, 10.204268, 14.00175], [3.741541, 7.072934, 11.857749], [2.20214, 6.851146, 14.020799], [6.250178, 6.072287, 11.84607], [4.710037, 5.84502, 14.005682], [2.008154, 2.725739, 11.858097], [0.465657, 2.509035, 14.003976], [5.86731, 8.74166, 11.850008], [4.328558, 8.523573, 14.006254], [1.647939, 5.410061, 7.603664], [6.851978, 7.499799, 9.741558], [4.209021, 4.372015, 7.61424], [2.596923, 4.19315, 9.74127], [7.979475, 10.436971, 7.647046], [5.102805, 3.150979, 9.731623], [3.71915, 7.07193, 7.689722], [2.185136, 6.839226, 9.763705], [6.223068, 6.063445, 7.563701], [4.705396, 5.842924, 9.720656], [2.003237, 2.750901, 7.678562], [0.453685, 2.506354, 9.732958], [5.844297, 8.669502, 7.673304], [4.306969, 8.516614, 9.733338]]}, "relaxed_by_dft_angstrom": {"symbols": ["Ru", "Ru", "Ru", "Ru", "Ru", "Ru", "Ru", "Ru", "Ru", "Ru", "Ru", "Ru", "Ru", "Ru", "Ru", "Ru", "Ru", "Ru", "Ru", "Ru", "Ru", "Ru", "Ru", "Ru", "Ru", "Ru", "Ru", "Ru", "Ru", "Ru", "Ru", "Ru", "Ru", "Ru", "Ru", "Ru", "Ru", "Ru", "Ru", "Ru", "Ru", "Ru", "Ru", "Ru", "Ru", "Ru", "Ru", "Ru", "Ru", "Se", "Ru", "Ru", "Ru", "Ru", "Ru", "Ru", "Ru", "Ru", "Ru", "Ru", "Ru", "Ru", "Ru", "Ru", "Ru", "Ru", "Ru", "Ru", "Ru", "Ru", "Ru", "Ru", "Ru", "Ru", "Ru", "Ru", "Ru", "Ru", "Ru", "Ru", "Ru", "Ru", "Ru", "Ru"], "cell": [[6.75925, 2.341473, 0.0], [1.35185, 7.024419, 0.0], [0.225308, 2.809767, 25.827049]], "positions": [[0.816844, 2.859023, 22.683144], [6.183365, 4.398592, 20.554843], [2.19228, 5.186978, 22.64043], [0.872651, 4.368327, 20.539021], [3.536633, 7.548543, 22.643858], [2.181265, 6.754714, 20.60081], [4.889064, 9.881754, 22.649769], [3.529204, 9.122271, 20.590442], [4.898448, 5.21134, 22.665525], [3.586805, 4.393104, 20.569919], [6.253334, 7.526437, 22.674801], [4.904099, 6.823623, 20.562284], [7.580762, 9.874296, 22.64554], [6.205139, 9.086047, 20.558729], [0.612352, 0.042531, 1.117061], [7.5919, 11.432774, 24.779167], [1.960192, 2.380227, 1.097072], [0.840636, 4.417604, 24.776891], [3.305717, 4.731058, 1.100274], [2.184984, 6.758716, 24.790714], [4.666901, 7.068531, 1.099503], [3.531773, 9.099616, 24.775413], [4.665776, 2.392003, 1.101398], [3.540308, 4.421239, 24.780534], [6.015842, 4.727253, 1.106149], [4.884666, 6.763653, 24.782189], [7.362006, 7.072806, 1.107133], [6.242323, 9.096748, 24.76371], [1.970429, 7.018881, 5.37819], [7.374437, 8.633206, 3.235487], [1.949905, 2.337128, 5.278793], [0.593853, 1.59573, 3.21301], [3.235305, 4.751749, 5.31324], [1.945961, 3.938032, 3.231849], [4.706731, 7.073436, 5.313172], [3.318657, 6.290958, 3.231156], [4.690723, 2.420711, 5.294691], [3.324985, 1.600302, 3.226973], [5.990801, 4.707654, 5.345003], [4.656904, 3.964132, 3.212263], [7.372579, 7.072747, 5.319594], [6.016281, 6.277137, 3.193645], [1.597354, 5.382231, 16.109851], [6.733233, 7.486242, 18.262019], [4.11535, 4.398145, 16.114714], [2.576123, 4.116404, 18.241771], [7.978583, 10.46063, 16.112414], [6.375264, 10.252435, 18.2652], [3.78571, 7.079606, 16.116475], [2.202536, 6.874433, 18.082114], [6.259451, 6.076214, 16.126759], [4.807859, 5.781265, 18.247141], [3.372545, 9.739934, 16.127773], [0.488652, 2.649054, 18.287393], [5.878678, 8.77605, 16.112127], [4.398295, 8.569221, 18.254706], [1.621866, 5.408836, 11.859147], [6.825617, 7.526738, 14.008866], [4.138391, 4.402437, 11.85811], [2.581326, 4.175705, 13.998569], [7.99418, 10.433475, 11.854056], [6.449311, 10.210255, 13.997787], [3.744331, 7.081164, 11.858824], [2.203273, 6.858873, 14.021189], [6.254213, 6.080905, 11.843321], [4.715552, 5.846972, 14.002332], [2.009076, 2.737426, 11.863982], [0.468488, 2.515332, 14.008076], [5.870807, 8.751523, 11.859561], [4.332987, 8.529969, 13.993619], [1.65381, 5.426821, 7.611768], [6.852723, 7.52491, 9.744289], [4.21405, 4.405671, 7.631415], [2.598865, 4.204302, 9.739546], [7.969785, 10.459723, 7.629283], [5.102988, 3.166601, 9.727345], [3.722561, 7.094595, 7.65323], [2.190915, 6.860467, 9.775634], [6.234422, 6.081194, 7.598748], [4.709351, 5.860435, 9.719121], [1.999348, 2.777552, 7.678004], [0.455669, 2.518938, 9.729933], [5.849443, 8.694179, 7.662691], [4.315392, 8.532806, 9.729733]]}}], "run_times": ["r²SCAN lattice constants in the DFT code (2 atoms): 54 s on 16 vCPUs (Intel Xeon).", "r²SCAN equation of state in the DFT code (2 atoms): 19 s on 16 vCPUs (AMD EPYC).", "vibrations with the learned potential PET-OMat (96 atoms): 56 s on 16 vCPUs (AMD EPYC).", "search for sites, and vibrations, with the learned potential PET-OMat, 4 runs (80 to 96 atoms): 59 to 183 s each on 16 vCPUs (AMD EPYC, Intel Xeon).", "r²SCAN relaxation, 11 runs (80 to 96 atoms): 39 to 1,017 s each on 16 vCPUs (AMD EPYC, Intel Xeon).", "search for the boundary's structure with the learned potential PET-OMat, 3 runs (80 to 88 atoms): 65 to 67 s each on 16 vCPUs (AMD EPYC)."]}